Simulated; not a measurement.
{"series": "On fluorides and fluorinated surfaces, a metal atom takes as many Br as its valence", "what_changes": "the surface", "about": "These values are gathered from the members' own records, and the series may have further members that aren't given here. A pair of members is compared in the methods that have both. The methods disagree on it if two put it in opposite orders, each by more than any stated margin, and it's otherwise too close to tell if one is within that margin. Signs are counted likewise. A percentage is null where the mean size is within the margin. Agreement between methods doesn't show that they're right.", "quantities": [{"quantity": "the energy to take up the last ligand from its acid, in eV", "methods_and_checks": ["A model of a step in thermal atomic layer etching. Materials and reagents are varied systematically, so this pair needn't be a known or workable etch. Each value is the energy of its equation's right side less the left, so a large positive one is a very unfavourable step. What isn't in square brackets is a gas. Each gas is the one written molecule, though some would condense or form dimers, as those of Al and Ga do strongly. Plane-wave PAW DFT, with no zero-point terms. Learned potentials proposed the structures, r²SCAN+rVV10 converged them, and any other method is a single point on those. RPBE has no dispersion term, so can put a state that dispersion binds, as it does a large adsorbed molecule, far too high. This sort missed our check against the temperatures at which chlorosilanes and TiCl₄ begin to etch fluoride powders, which tests only an order. Over 17 cases, the energy of an atom's whole removal from one flat face in r²SCAN+rVV10 put 28 of 38 like pairs (74%) in the measured order, where the mark was 75% and chance gives 50%. Those cases rest on seven slabs, and no other ligand or sort of surface was tested. With two or more ligands on the atom, one search alone can miss a far lower form. "], "members": [{"member": "CaF₂(111)", "note": "[Ca with 1 Br] + HBr → [Ca with 2 Br] + HF.", "r²SCAN+rVV10": -0.13, "rev-vdW-DF2": -0.03, "RPBE": 0.13}, {"member": "CdF₂(111)", "note": "[Cd with 1 Br] + HBr → [Cd with 2 Br] + HF.", "r²SCAN+rVV10": -0.95, "rev-vdW-DF2": -0.91, "RPBE": -0.65}, {"member": "GaF₃(01-12) at its fivefold site", "note": "[Ga with 2 Br] + HBr → [Ga with 3 Br] + HF. With 3 Br, the Ga atom has moved 3.5 Å from its site, and is already partly removed. By a learned potential, the surface with 3 Br on its Ga atom and 3 F fewer is metastable by about 1.6 eV.", "r²SCAN+rVV10": 0.77, "HSE06-D3(BJ)": 0.4, "rev-vdW-DF2": 0.42, "RPBE": -0.27, "ωB97M-V": 0.69}, {"member": "GaF₃(01-12) at its sixfold site", "note": "[Ga with 2 Br] + HBr → [Ga with 3 Br] + HF. By a learned potential, the surface with 3 Br on its Ga atom and 3 F fewer is metastable by about 1.0 eV.", "r²SCAN+rVV10": 0.72, "HSE06-D3(BJ)": 0.58, "rev-vdW-DF2": 0.53, "RPBE": 0.63, "ωB97M-V": 0.71}, {"member": "GaF₃(01-12) with one added GaF₃ unit", "note": "[Ga with 2 Br] + HBr → [Ga with 3 Br] + HF.", "rev-vdW-DF2": -0.24, "RPBE": -0.09, "ωB97M-V": -0.17}, {"member": "GaN(0001), with three F for every four top Ga atoms", "note": "[Ga with 2 Br] + HBr → [Ga with 3 Br] + HF. With 2 Br, a ligand is mainly bonded to a neighbouring Ga atom. With 3 Br, 1 of the surface's own F has gone to a new site, and that state's energy includes this, on which the methods can differ much. With 3 Br, a ligand is mainly bonded to a neighbouring Ga atom. Its own record lists a doubt.", "HSE06-D3(BJ)": -0.76, "RPBE": -0.27}, {"member": "HfF₄(100)", "note": "[Hf with 3 Br] + HBr → [Hf with 4 Br] + HF. With 3 Br, a ligand is mainly bonded to a neighbouring Hf atom. By a learned potential, the surface with 4 Br on its Hf atom and 4 F fewer is metastable by about 0.7 eV.", "r²SCAN+rVV10": 1.06, "HSE06-D3(BJ)": 0.89, "ωB97M-V": 1.05}, {"member": "HfF₄(100) with one added HfF₄ unit", "note": "[Hf with 3 Br] + HBr → [Hf with 4 Br] + HF. It starts from a rebuilt surface, 0.09 eV below the prepared one in r²SCAN+rVV10, in which the Hf atom has 6 F as neighbours. HSE06-D3(BJ), rev-vdW-DF2 and above all RPBE put the prepared surface below the rebuilt one, which shifts their values wherever only one side is rebuilt. With 4 Br, 1 of the surface's own F has gone to a new site, and that state's energy includes this, on which the methods can differ much. With 4 Br, a ligand is mainly bonded to a neighbouring Hf atom.", "r²SCAN+rVV10": 0.42, "HSE06-D3(BJ)": 0.24, "rev-vdW-DF2": 0.37}, {"member": "InF₃(01-12)", "note": "[In with 2 Br] + HBr → [In with 3 Br] + HF. With 3 Br, 1 Br lies under the surface, and no way there was calculated. So that state's energy isn't that of binding on top. By a learned potential, the surface with 3 Br on its In atom and 3 F fewer is metastable by about 0.5 eV.", "r²SCAN+rVV10": 0.02, "HSE06-D3(BJ)": -0.17, "rev-vdW-DF2": -0.03, "ωB97M-V": -0.03}, {"member": "LaF₃(0001)", "note": "[La with 2 Br] + HBr → [La with 3 Br] + HF.", "HSE06-D3(BJ)": -0.38, "rev-vdW-DF2": -0.09}, {"member": "LiF(100)", "note": "[surface] + HBr → [Li with 1 Br] + HF.", "HSE06-D3(BJ)": 0.06, "rev-vdW-DF2": 0.42, "RPBE": 0.48, "ωB97M-V": 0.28}, {"member": "MgF₂(110)", "note": "No reliable value was found."}, {"member": "NiF₂(110)", "note": "No reliable value was found."}, {"member": "ScF₃(100) at its fivefold site", "note": "[Sc with 2 Br] + HBr → [Sc with 3 Br] + HF. By a learned potential, the surface with 3 Br on its Sc atom and 3 F fewer is metastable by about 0.6 eV. Its own record lists a doubt.", "r²SCAN+rVV10": 0.58, "HSE06-D3(BJ)": 0.57, "rev-vdW-DF2": 0.72, "RPBE": 1.12, "ωB97M-V": 0.57}, {"member": "ScF₃(100) at its sixfold site", "note": "[Sc with 2 Br] + HBr → [Sc with 3 Br] + HF. By a learned potential, the surface with 3 Br on its Sc atom and 3 F fewer is metastable by about 0.7 eV. Its own record lists a doubt.", "r²SCAN+rVV10": 0.65, "HSE06-D3(BJ)": 0.67, "rev-vdW-DF2": 0.82, "RPBE": 1.28, "ωB97M-V": 0.67}, {"member": "SnF₄(001)", "note": "[Sn with 3 Br] + HBr → [Sn with 4 Br] + HF. By a learned potential, the surface with 3 Br on its Sn atom and 3 F fewer is metastable by about 0.7 eV.", "r²SCAN+rVV10": 0.06, "HSE06-D3(BJ)": -0.17, "rev-vdW-DF2": -0.29, "RPBE": -0.46, "ωB97M-V": 0.0}, {"member": "SrF₂(111)", "note": "[Sr with 1 Br] + HBr → [Sr with 2 Br] + HF.", "r²SCAN+rVV10": -0.16, "HSE06-D3(BJ)": -0.36, "rev-vdW-DF2": -0.06, "RPBE": 0.07, "ωB97M-V": -0.2}, {"member": "YF₃(010)", "note": "[Y with 2 Br] + HBr → [Y with 3 Br] + HF. With 2 Br, a ligand is mainly bonded to a neighbouring Y atom. With 3 Br, a ligand is mainly bonded to a neighbouring Y atom.", "HSE06-D3(BJ)": -0.06, "rev-vdW-DF2": 0.19, "RPBE": 0.42, "ωB97M-V": 0.06}, {"member": "ZnF₂(110)", "note": "[Zn with 1 Br] + HBr → [Zn with 2 Br] + HF.", "r²SCAN+rVV10": -0.36, "rev-vdW-DF2": -0.3, "RPBE": 0.04}, {"member": "ZnF₂(110) with one added ZnF₂ unit", "note": "[Zn with 1 Br] + HBr → [Zn with 2 Br] + HF.", "r²SCAN+rVV10": -0.42, "HSE06-D3(BJ)": -0.6, "rev-vdW-DF2": -0.45, "RPBE": -0.3, "ωB97M-V": -0.46}, {"member": "amorphous AlF₃", "note": "[Al with 2 Br] + HBr → [Al with 3 Br] + HF. By a learned potential, the surface with 3 Br on its Al atom and 3 F fewer is metastable by about 0.8 eV. Its own record lists a doubt.", "r²SCAN+rVV10": 1.18, "rev-vdW-DF2": 1.12, "RPBE": 1.27, "ωB97M-V": 1.11}, {"member": "amorphous AlOF", "note": "No reliable value was found."}, {"member": "amorphous Al₂O₃ with 7.2 F per nm²", "note": "[Al with 2 Br] + HBr → [Al with 3 Br] + HF. With 3 Br, the Al atom has moved 2.4 Å from its site. By DFT, the surface with 3 Br on its Al atom and 3 F fewer is metastable by about 0.6 eV. The whole face can rebuild to a lower form. Its own record lists a doubt.", "r²SCAN+rVV10": 0.9, "HSE06-D3(BJ)": 0.73, "RPBE": 0.92, "ωB97M-V": 0.76}, {"member": "amorphous HfF₄", "note": "[Hf with 3 Br] + HBr → [Hf with 4 Br] + HF. By a learned potential, the surface with 4 Br on its Hf atom and 4 F fewer is metastable by about 0.7 eV. Its own record lists a doubt.", "r²SCAN+rVV10": 0.91, "HSE06-D3(BJ)": 0.72, "RPBE": 0.96}, {"member": "amorphous HfOF₂", "note": "[Hf with 3 Br] + HBr → [Hf with 4 Br] + HF. It starts from a rebuilt surface, 0.24 eV below the prepared one in r²SCAN+rVV10, in which the Hf atom has moved 2.1 Å and has 6 F and 1 O as neighbours. With 3 Br, 1 of the surface's own F has gone to a new site, and that state's energy includes this, on which the methods can differ much. By a learned potential, the surface with 4 Br on its Hf atom and 4 F fewer is metastable by about 0.4 eV. Its own record lists a doubt.", "r²SCAN+rVV10": 0.67, "HSE06-D3(BJ)": 0.53, "rev-vdW-DF2": 0.7, "RPBE": 1.12, "ωB97M-V": 0.57}, {"member": "amorphous HfO₂ with 6.7 F per nm²", "note": "[Hf with 3 Br] + HBr → [Hf with 4 Br] + HF. It starts from a rebuilt surface, 0.21 eV below the prepared one in r²SCAN+rVV10, in which the Hf atom has 5 F and 1 O as neighbours. An O and an F beside that atom have traded sites. With 4 Br, 1 of the surface's own O has changed site. That state's energy includes this, on which the methods can differ much. By a learned potential, the surface with 4 Br on its Hf atom and 4 F fewer is metastable by about 0.5 eV. The whole face can rebuild to a lower form. Its own record lists a doubt.", "r²SCAN+rVV10": 0.51, "HSE06-D3(BJ)": 0.31, "rev-vdW-DF2": 0.56, "RPBE": 1.1}, {"member": "amorphous ZrF₄", "note": "[Zr with 3 Br] + HBr → [Zr with 4 Br] + HF. With 3 Br, the Zr atom has moved 2.6 Å from its site. With 4 Br, the Zr atom has moved 3.1 Å from its site, and is already partly removed. By a learned potential, the surface with 4 Br on its Zr atom and 4 F fewer is metastable by about 0.8 eV. Its own record lists a doubt.", "HSE06-D3(BJ)": 0.53, "rev-vdW-DF2": 0.67, "RPBE": 0.85, "ωB97M-V": 0.7}, {"member": "fluorinated bixbyite In₂O₃(111), with 3.4 F per nm²", "note": "[In with 2 Br] + HBr → [In with 3 Br] + HF. By a learned potential, the surface with 3 Br on its In atom and 3 F fewer is metastable by about 0.8 eV.", "r²SCAN+rVV10": -0.39, "rev-vdW-DF2": -0.38, "ωB97M-V": -0.45}, {"member": "fluorinated monoclinic HfO₂(-111), with 18.3 F per nm²", "note": "[Hf with 3 Br] + HBr → [Hf with 4 Br] + HF. It starts from a rebuilt surface, 1.19 eV below the prepared one in r²SCAN+rVV10, in which the Hf atom has already come out onto the surface, 6.3 Å from its site, and has 6 F as neighbours. An O and an F have also traded sites 8 Å from that atom, which gives 0.2 eV of that gain. By a learned potential, the surface with 4 Br on its Hf atom and 4 F fewer is metastable by about 0.3 eV. The whole face can rebuild to a lower form. Its own record lists a doubt.", "r²SCAN+rVV10": 0.55, "rev-vdW-DF2": 0.52, "RPBE": 0.67, "ωB97M-V": 0.5}, {"member": "fluorinated monoclinic ZrO₂(-111), with 18.0 F per nm²", "note": "[Zr with 3 Br] + HBr → [Zr with 4 Br] + HF. It starts from a rebuilt surface, 0.85 eV below the prepared one in r²SCAN+rVV10, in which the Zr atom has already come out onto the surface, 6.4 Å from its site, and has 6 F as neighbours. An O and an F have also traded sites 8 Å from that atom, which gives 0.2 eV of that gain. The whole face can rebuild to a lower form. Its own record lists a doubt.", "r²SCAN+rVV10": 0.5, "HSE06-D3(BJ)": 0.3, "RPBE": 0.66, "ωB97M-V": 0.48}, {"member": "fluorinated rutile SnO₂(110), with 9.3 F per nm²", "note": "One of its states wasn't found as a sound minimum, though it may have one."}, {"member": "fluorinated wurtzite ZnO(10-10), with 11.9 F per nm²", "note": "[Zn with 1 Br] + HBr → [Zn with 2 Br] + HF. With 2 Br, 1 of the surface's own O has changed site. That state's energy includes this, on which the methods can differ much. With 2 Br, the Zn atom has moved 4.2 Å from its site, and is already partly removed. The whole face can rebuild to a lower form.", "r²SCAN+rVV10": -0.62, "ωB97M-V": -0.63}, {"member": "fluorinated α-Al₂O₃(0001), with 10.2 F per nm²", "note": "[Al with 2 Br] + HBr → [Al with 3 Br] + HF. It starts from a rebuilt surface, 0.97 eV below the prepared one in r²SCAN+rVV10, in which the Al atom has moved 5.5 Å and has 3 F and 3 O as neighbours. With 3 Br, 1 of the surface's own F has gone to a new site, and that state's energy includes this, on which the methods can differ much. With 3 Br, a ligand is mainly bonded to a neighbouring Al atom. By a learned potential, the surface with 3 Br on its Al atom and 3 F fewer is metastable by about 0.3 eV. Its own record lists a doubt.", "r²SCAN+rVV10": 0.71, "rev-vdW-DF2": 0.64, "RPBE": 0.69, "ωB97M-V": 0.63}, {"member": "fluorinated α-Al₂O₃(0001), with 15.3 F per nm²", "note": "[Al with 2 Br] + HBr → [Al with 3 Br] + HF. With 2 Br, 1 of the surface's own O has changed site. That state's energy includes this, on which the methods can differ much. With 2 Br, the Al atom has moved 2.7 Å from its site, and is already partly removed. With 3 Br, 1 of the surface's own O has changed site. That state's energy includes this, on which the methods can differ much. With 3 Br, the Al atom has moved 3.6 Å from its site, and is already partly removed. By a learned potential, the surface with 2 Br on its Al atom and 2 F fewer is metastable by about 0.3 eV. Its own record lists a doubt.", "r²SCAN+rVV10": 1.22, "rev-vdW-DF2": 1.08, "RPBE": 0.86, "ωB97M-V": 1.17}, {"member": "fluorinated β-Ga₂O₃(010), with 11.6 F per nm²", "note": "[Ga with 2 Br] + HBr → [Ga with 3 Br] + HF. With 3 Br, the Ga atom has moved 5.2 Å from its site, and is already partly removed. By a learned potential, the surface with 3 Br on its Ga atom and 3 F fewer is metastable by about 0.8 eV. The whole face can rebuild to a lower form.", "r²SCAN+rVV10": 0.39, "HSE06-D3(BJ)": 0.01, "rev-vdW-DF2": 0.08, "RPBE": -0.43}, {"member": "α-AlF₃(01-12) at its fivefold site", "note": "[Al with 2 Br] + HBr → [Al with 3 Br] + HF. With 3 Br, the Al atom has moved 2.8 Å from its site, and is already partly removed. By a learned potential, the surface with 3 Br on its Al atom and 3 F fewer is metastable by about 1.9 eV.", "r²SCAN+rVV10": 1.92, "HSE06-D3(BJ)": 1.49, "rev-vdW-DF2": 1.55, "RPBE": 0.71, "ωB97M-V": 1.82}, {"member": "α-AlF₃(01-12) at its sixfold site", "note": "[Al with 2 Br] + HBr → [Al with 3 Br] + HF. With 3 Br, 1 Br lies under the surface, and no way there was calculated. So that state's energy isn't that of binding on top. By a learned potential, the surface with 3 Br on its Al atom and 3 F fewer is metastable by about 1.5 eV.", "r²SCAN+rVV10": 1.9, "HSE06-D3(BJ)": 1.53, "RPBE": 1.52, "ωB97M-V": 1.75}, {"member": "α-AlF₃(01-12) with one added AlF₃ unit", "note": "[Al with 2 Br] + HBr → [Al with 3 Br] + HF. With 2 Br, the Al atom has moved 3.3 Å from its site. With 3 Br, the Al atom has moved 3.1 Å from its site. By a learned potential, the surface with 2 Br on its Al atom and 2 F fewer is metastable by about 0.3 eV.", "r²SCAN+rVV10": 0.53, "HSE06-D3(BJ)": 0.31, "RPBE": 0.56, "ωB97M-V": 0.48}, {"member": "α-AlF₃(11-20)", "note": "[Al with 2 Br] + HBr → [Al with 3 Br] + HF. With 2 Br, a ligand is mainly bonded to a neighbouring Al atom. With 3 Br, a ligand is mainly bonded to a neighbouring Al atom. By a learned potential, the surface with 3 Br on its Al atom and 3 F fewer is metastable by about 0.9 eV.", "r²SCAN+rVV10": 0.65, "HSE06-D3(BJ)": 0.43, "rev-vdW-DF2": 0.63, "RPBE": 0.76, "ωB97M-V": 0.58}, {"member": "β-PbF₂(111)", "note": "No reliable value was found."}, {"member": "β-ZrF₄(-111)", "note": "[Zr with 3 Br] + HBr → [Zr with 4 Br] + HF. By a learned potential, the surface with 4 Br on its Zr atom and 4 F fewer is metastable by about 0.5 eV.", "r²SCAN+rVV10": 0.86, "HSE06-D3(BJ)": 0.75, "RPBE": 1.41, "ωB97M-V": 0.82}, {"member": "β-ZrF₄(100)", "note": "[Zr with 3 Br] + HBr → [Zr with 4 Br] + HF. By a learned potential, the surface with 4 Br on its Zr atom and 4 F fewer is metastable by about 0.8 eV.", "r²SCAN+rVV10": 0.96, "rev-vdW-DF2": 0.95, "RPBE": 1.2, "ωB97M-V": 1.0}, {"member": "β-ZrF₄(100) with one added ZrF₄ unit", "note": "[Zr with 3 Br] + HBr → [Zr with 4 Br] + HF. It starts from a rebuilt surface, 0.06 eV below the prepared one in r²SCAN+rVV10, in which the Zr atom has 6 F as neighbours. HSE06-D3(BJ), rev-vdW-DF2 and above all RPBE put the prepared surface below the rebuilt one, which shifts their values wherever only one side is rebuilt. With 4 Br, 1 of the surface's own F has gone to a new site, and that state's energy includes this, on which the methods can differ much. By a learned potential, the surface with 4 Br on its Zr atom and 4 F fewer is metastable by about 0.3 eV.", "r²SCAN+rVV10": 0.4, "HSE06-D3(BJ)": 0.26, "rev-vdW-DF2": 0.37, "ωB97M-V": 0.39}]}, {"quantity": "the energy for the atom to leave with its ligands, in eV", "methods_and_checks": ["A model of a step in thermal atomic layer etching. Materials and reagents are varied systematically, so this pair needn't be a known or workable etch. Each value is the energy of its equation's right side less the left, so a large positive one is a very unfavourable step. What isn't in square brackets is a gas. Each gas is the one written molecule, though some would condense or form dimers, as those of Al and Ga do strongly. Plane-wave PAW DFT, with no zero-point terms. Learned potentials proposed the structures, r²SCAN+rVV10 converged them, and any other method is a single point on those. RPBE has no dispersion term, so can put a state that dispersion binds, as it does a large adsorbed molecule, far too high. This sort missed our check against the temperatures at which chlorosilanes and TiCl₄ begin to etch fluoride powders, which tests only an order. Over 17 cases, the energy of an atom's whole removal from one flat face in r²SCAN+rVV10 put 28 of 38 like pairs (74%) in the measured order, where the mark was 75% and chance gives 50%. Those cases rest on seven slabs, and no other ligand or sort of surface was tested. With two or more ligands on the atom, one search alone can miss a far lower form. "], "members": [{"member": "CaF₂(111)", "note": "[Ca with 2 Br] → [vacancy] + CaBr₂.", "r²SCAN+rVV10": 6.28, "HSE06-D3(BJ)": 6.4, "rev-vdW-DF2": 5.68, "RPBE": 4.11, "ωB97M-V": 6.34}, {"member": "CdF₂(111)", "note": "[Cd with 2 Br] → [vacancy] + CdBr₂.", "r²SCAN+rVV10": 4.6, "HSE06-D3(BJ)": 4.21, "rev-vdW-DF2": 3.65, "RPBE": 1.8, "ωB97M-V": 4.44}, {"member": "GaF₃(01-12) at its fivefold site", "note": "[Ga with 3 Br] → [vacancy] + GaBr₃. With 3 Br, the Ga atom has moved 3.5 Å from its site, and is already partly removed. By a learned potential, the surface with 3 Br on its Ga atom and 3 F fewer is metastable by about 1.6 eV. In r²SCAN+rVV10 the vacancy can heal by 1.1 eV.", "r²SCAN+rVV10": 2.5, "HSE06-D3(BJ)": 2.22, "rev-vdW-DF2": 1.9, "RPBE": 0.46, "ωB97M-V": 2.36}, {"member": "GaF₃(01-12) at its sixfold site", "note": "[Ga with 3 Br] → [vacancy] + GaBr₃. By a learned potential, the surface with 3 Br on its Ga atom and 3 F fewer is metastable by about 1.0 eV. In r²SCAN+rVV10 the vacancy can heal by 1.0 eV.", "r²SCAN+rVV10": 2.72, "HSE06-D3(BJ)": 2.26, "rev-vdW-DF2": 1.97, "RPBE": -0.25, "ωB97M-V": 2.44}, {"member": "GaF₃(01-12) with one added GaF₃ unit", "note": "[Ga with 3 Br] → [vacancy] + GaBr₃.", "r²SCAN+rVV10": 2.3, "HSE06-D3(BJ)": 2.03, "rev-vdW-DF2": 1.71, "RPBE": 0.2, "ωB97M-V": 2.17}, {"member": "HfF₄(100)", "note": "[Hf with 4 Br] → [vacancy] + HfBr₄. By a learned potential, the surface with 4 Br on its Hf atom and 4 F fewer is metastable by about 0.7 eV.", "r²SCAN+rVV10": 2.05, "HSE06-D3(BJ)": 1.85, "ωB97M-V": 2.2}, {"member": "HfF₄(100) with one added HfF₄ unit", "note": "[Hf with 4 Br] → [vacancy] + HfBr₄. It starts from a rebuilt surface, 0.09 eV below the prepared one in r²SCAN+rVV10, in which the Hf atom has 6 F as neighbours. HSE06-D3(BJ), rev-vdW-DF2 and above all RPBE put the prepared surface below the rebuilt one, which shifts their values wherever only one side is rebuilt. With 4 Br, 1 of the surface's own F has gone to a new site, and that state's energy includes this, on which the methods can differ much. With 4 Br, a ligand is mainly bonded to a neighbouring Hf atom.", "r²SCAN+rVV10": 1.61, "HSE06-D3(BJ)": 1.48, "rev-vdW-DF2": 1.04}, {"member": "InF₃(01-12)", "note": "[In with 3 Br] → [vacancy] + InBr₃. With 3 Br, 1 Br lies under the surface, and no way there was calculated. So that state's energy isn't that of binding on top. By a learned potential, the surface with 3 Br on its In atom and 3 F fewer is metastable by about 0.5 eV.", "r²SCAN+rVV10": 2.89, "HSE06-D3(BJ)": 2.64, "rev-vdW-DF2": 2.14, "RPBE": 0.23, "ωB97M-V": 2.73}, {"member": "LaF₃(0001)", "note": "[La with 3 Br] → [vacancy] + LaBr₃.", "r²SCAN+rVV10": 6.89, "HSE06-D3(BJ)": 6.82, "rev-vdW-DF2": 5.91, "RPBE": 2.97, "ωB97M-V": 7.27}, {"member": "LiF(100)", "note": "[Li with 1 Br] → [vacancy] + LiBr.", "r²SCAN+rVV10": 3.33, "HSE06-D3(BJ)": 3.6, "rev-vdW-DF2": 3.0, "RPBE": 2.34, "ωB97M-V": 3.29}, {"member": "MgF₂(110)", "note": "[Mg with 2 Br] → [vacancy] + MgBr₂. By a learned potential, the surface with 2 Br on its Mg atom and 2 F fewer is metastable by about 0.6 eV. In r²SCAN+rVV10 the vacancy can heal by 1.0 eV.", "r²SCAN+rVV10": 4.32, "HSE06-D3(BJ)": 4.29, "rev-vdW-DF2": 3.53, "RPBE": 1.95, "ωB97M-V": 4.17}, {"member": "NiF₂(110)", "note": "[Ni with 2 Br] → [vacancy] + NiBr₂. In r²SCAN+rVV10 the vacancy can heal by 0.9 eV. HSE06-D3(BJ) and rev-vdW-DF2 are less sure here.", "r²SCAN+rVV10": 4.57, "HSE06-D3(BJ)": 4.15, "rev-vdW-DF2": 3.35, "RPBE": 1.37, "ωB97M-V": 4.58}, {"member": "ScF₃(100) at its fivefold site", "note": "[Sc with 3 Br] → [vacancy] + ScBr₃. By a learned potential, the surface with 3 Br on its Sc atom and 3 F fewer is metastable by about 0.6 eV. In r²SCAN+rVV10 the vacancy can heal by 0.5 eV. Its own record lists a doubt.", "r²SCAN+rVV10": 4.77, "HSE06-D3(BJ)": 5.11, "rev-vdW-DF2": 4.23, "RPBE": 2.95, "ωB97M-V": 4.94}, {"member": "ScF₃(100) at its sixfold site", "note": "[Sc with 3 Br] → [vacancy] + ScBr₃. By a learned potential, the surface with 3 Br on its Sc atom and 3 F fewer is metastable by about 0.7 eV. Its own record lists a doubt.", "r²SCAN+rVV10": 4.27, "HSE06-D3(BJ)": 4.58, "rev-vdW-DF2": 3.72, "RPBE": 2.42, "ωB97M-V": 4.38}, {"member": "SnF₄(001)", "note": "[Sn with 4 Br] → [vacancy] + SnBr₄. By a learned potential, the surface with 4 Br on its Sn atom and 4 F fewer is metastable by about 0.5 eV.", "r²SCAN+rVV10": 1.85, "HSE06-D3(BJ)": 1.72, "rev-vdW-DF2": 1.38, "RPBE": -0.29, "ωB97M-V": 1.56}, {"member": "SrF₂(111)", "note": "[Sr with 2 Br] → [vacancy] + SrBr₂.", "r²SCAN+rVV10": 6.45, "HSE06-D3(BJ)": 6.55, "rev-vdW-DF2": 5.91, "RPBE": 4.41, "ωB97M-V": 6.53}, {"member": "YF₃(010)", "note": "[Y with 3 Br] → [vacancy] + YBr₃. With 3 Br, a ligand is mainly bonded to a neighbouring Y atom.", "r²SCAN+rVV10": 6.29, "HSE06-D3(BJ)": 5.97, "rev-vdW-DF2": 5.34, "RPBE": 2.57, "ωB97M-V": 6.54}, {"member": "ZnF₂(110)", "note": "[Zn with 2 Br] → [vacancy] + ZnBr₂. In r²SCAN+rVV10 the vacancy can heal by 0.7 eV.", "r²SCAN+rVV10": 3.15, "HSE06-D3(BJ)": 2.75, "rev-vdW-DF2": 2.31, "RPBE": 0.43, "ωB97M-V": 2.93}, {"member": "ZnF₂(110) with one added ZnF₂ unit", "note": "[Zn with 2 Br] → [vacancy] + ZnBr₂.", "r²SCAN+rVV10": 1.9, "HSE06-D3(BJ)": 1.65, "rev-vdW-DF2": 1.29, "RPBE": -0.05, "ωB97M-V": 1.74}, {"member": "amorphous AlF₃", "note": "[Al with 3 Br] → [vacancy] + AlBr₃. By a learned potential, the surface with 3 Br on its Al atom and 3 F fewer is metastable by about 0.8 eV. Its own record lists a doubt.", "r²SCAN+rVV10": 2.99, "HSE06-D3(BJ)": 2.83, "rev-vdW-DF2": 2.45, "RPBE": 0.84, "ωB97M-V": 2.95}, {"member": "amorphous AlOF", "note": "No reliable value was found."}, {"member": "amorphous Al₂O₃ with 7.2 F per nm²", "note": "[Al with 3 Br] → [vacancy] + AlBr₃. With 3 Br, the Al atom has moved 2.4 Å from its site. By DFT, the surface with 3 Br on its Al atom and 3 F fewer is metastable by about 0.6 eV. The whole face can rebuild to a lower form. Its own record lists a doubt.", "r²SCAN+rVV10": 2.43, "HSE06-D3(BJ)": 2.61, "rev-vdW-DF2": 2.06, "RPBE": 0.82, "ωB97M-V": 2.49}, {"member": "amorphous HfF₄", "note": "[Hf with 4 Br] → [vacancy] + HfBr₄. By a learned potential, the surface with 4 Br on its Hf atom and 4 F fewer is metastable by about 0.7 eV. Its own record lists a doubt.", "r²SCAN+rVV10": 1.94, "HSE06-D3(BJ)": 1.94, "rev-vdW-DF2": 1.3, "ωB97M-V": 2.09}, {"member": "amorphous HfOF₂", "note": "[Hf with 4 Br] → [vacancy] + HfBr₄. It starts from a rebuilt surface, 0.24 eV below the prepared one in r²SCAN+rVV10, in which the Hf atom has moved 2.1 Å and has 6 F and 1 O as neighbours. By a learned potential, the surface with 4 Br on its Hf atom and 4 F fewer is metastable by about 0.4 eV. Its own record lists a doubt.", "r²SCAN+rVV10": 2.29, "HSE06-D3(BJ)": 2.11, "rev-vdW-DF2": 1.47, "RPBE": -1.23, "ωB97M-V": 2.56}, {"member": "amorphous HfO₂ with 6.7 F per nm²", "note": "[Hf with 4 Br] → [vacancy] + HfBr₄. It starts from a rebuilt surface, 0.21 eV below the prepared one in r²SCAN+rVV10, in which the Hf atom has 5 F and 1 O as neighbours. An O and an F beside that atom have traded sites. With 4 Br, 1 of the surface's own O has changed site. That state's energy includes this, on which the methods can differ much. Around the vacancy, 1 of the surface's own O has changed site. That state's energy includes this, on which the methods can differ much. By a learned potential, the surface with 4 Br on its Hf atom and 4 F fewer is metastable by about 0.5 eV. The whole face can rebuild to a lower form. Its own record lists a doubt.", "r²SCAN+rVV10": 4.1, "HSE06-D3(BJ)": 4.31, "rev-vdW-DF2": 3.27, "RPBE": 0.96, "ωB97M-V": 4.48}, {"member": "amorphous ZrF₄", "note": "[Zr with 4 Br] → [vacancy] + ZrBr₄. With 4 Br, the Zr atom has moved 3.1 Å from its site, and is already partly removed. By a learned potential, the surface with 4 Br on its Zr atom and 4 F fewer is metastable by about 0.8 eV. Its own record lists a doubt.", "r²SCAN+rVV10": 1.49, "ωB97M-V": 1.49}, {"member": "fluorinated bixbyite In₂O₃(111), with 3.4 F per nm²", "note": "[In with 3 Br] → [vacancy] + InBr₃. By a learned potential, the surface with 3 Br on its In atom and 3 F fewer is metastable by about 0.8 eV.", "r²SCAN+rVV10": 5.54, "HSE06-D3(BJ)": 5.57, "rev-vdW-DF2": 4.48, "RPBE": 2.21, "ωB97M-V": 5.66}, {"member": "fluorinated monoclinic HfO₂(-111), with 18.3 F per nm²", "note": "[Hf with 4 Br] → [vacancy] + HfBr₄. It starts from a rebuilt surface, 1.19 eV below the prepared one in r²SCAN+rVV10, in which the Hf atom has already come out onto the surface, 6.3 Å from its site, and has 6 F as neighbours. An O and an F have also traded sites 8 Å from that atom, which gives 0.2 eV of that gain. By a learned potential, the surface with 4 Br on its Hf atom and 4 F fewer is metastable by about 0.3 eV. The whole face can rebuild to a lower form. Its own record lists a doubt.", "r²SCAN+rVV10": 2.21, "HSE06-D3(BJ)": 2.32, "rev-vdW-DF2": 1.69, "RPBE": 0.16, "ωB97M-V": 2.42}, {"member": "fluorinated monoclinic ZrO₂(-111), with 18.0 F per nm²", "note": "[Zr with 4 Br] → [vacancy] + ZrBr₄. It starts from a rebuilt surface, 0.85 eV below the prepared one in r²SCAN+rVV10, in which the Zr atom has already come out onto the surface, 6.4 Å from its site, and has 6 F as neighbours. An O and an F have also traded sites 8 Å from that atom, which gives 0.2 eV of that gain. The whole face can rebuild to a lower form. Its own record lists a doubt.", "r²SCAN+rVV10": 2.16, "HSE06-D3(BJ)": 2.25, "rev-vdW-DF2": 1.66, "RPBE": 0.08, "ωB97M-V": 2.3}, {"member": "fluorinated rutile SnO₂(110), with 9.3 F per nm²", "note": "One of its states wasn't found as a sound minimum, though it may have one."}, {"member": "fluorinated wurtzite ZnO(10-10), with 11.9 F per nm²", "note": "[Zn with 2 Br] → [vacancy] + ZnBr₂. With 2 Br, 1 of the surface's own O has changed site. That state's energy includes this, on which the methods can differ much. With 2 Br, the Zn atom has moved 4.2 Å from its site, and is already partly removed. Around the vacancy, 1 of the surface's own O has changed site. That state's energy includes this, on which the methods can differ much. The whole face can rebuild to a lower form.", "r²SCAN+rVV10": 2.5, "HSE06-D3(BJ)": 2.24, "rev-vdW-DF2": 1.76, "ωB97M-V": 2.36}, {"member": "fluorinated α-Al₂O₃(0001), with 10.2 F per nm²", "note": "[Al with 3 Br] → [vacancy] + AlBr₃. It starts from a rebuilt surface, 0.97 eV below the prepared one in r²SCAN+rVV10, in which the Al atom has moved 5.5 Å and has 3 F and 3 O as neighbours. With 3 Br, 1 of the surface's own F has gone to a new site, and that state's energy includes this, on which the methods can differ much. With 3 Br, a ligand is mainly bonded to a neighbouring Al atom. By a learned potential, the surface with 3 Br on its Al atom and 3 F fewer is metastable by about 0.3 eV. Its own record lists a doubt.", "r²SCAN+rVV10": 3.74, "HSE06-D3(BJ)": 4.04, "rev-vdW-DF2": 3.37, "RPBE": 2.11, "ωB97M-V": 3.72}, {"member": "fluorinated α-Al₂O₃(0001), with 15.3 F per nm²", "note": "[Al with 3 Br] → [vacancy] + AlBr₃. With 3 Br, 1 of the surface's own O has changed site. That state's energy includes this, on which the methods can differ much. With 3 Br, the Al atom has moved 3.6 Å from its site, and is already partly removed. Its own record lists a doubt.", "r²SCAN+rVV10": 1.2, "HSE06-D3(BJ)": 1.33, "rev-vdW-DF2": 0.9, "RPBE": -0.23, "ωB97M-V": 1.24}, {"member": "fluorinated β-Ga₂O₃(010), with 11.6 F per nm²", "note": "[Ga with 3 Br] → [vacancy] + GaBr₃. With 3 Br, the Ga atom has moved 5.2 Å from its site, and is already partly removed. By a learned potential, the surface with 3 Br on its Ga atom and 3 F fewer is metastable by about 0.8 eV. In r²SCAN+rVV10 the vacancy can heal by 1.2 eV. The whole face can rebuild to a lower form.", "r²SCAN+rVV10": 3.6, "HSE06-D3(BJ)": 3.54, "rev-vdW-DF2": 3.02, "RPBE": 1.4, "ωB97M-V": 3.57}, {"member": "α-AlF₃(01-12) at its fivefold site", "note": "[Al with 3 Br] → [vacancy] + AlBr₃. With 3 Br, the Al atom has moved 2.8 Å from its site, and is already partly removed. By a learned potential, the surface with 3 Br on its Al atom and 3 F fewer is metastable by about 1.9 eV. In r²SCAN+rVV10 the vacancy can heal by 0.7 eV.", "r²SCAN+rVV10": 2.82, "HSE06-D3(BJ)": 2.71, "rev-vdW-DF2": 2.32, "RPBE": 0.97, "ωB97M-V": 2.78}, {"member": "α-AlF₃(01-12) at its sixfold site", "note": "[Al with 3 Br] → [vacancy] + AlBr₃. With 3 Br, 1 Br lies under the surface, and no way there was calculated. So that state's energy isn't that of binding on top. By a learned potential, the surface with 3 Br on its Al atom and 3 F fewer is metastable by about 1.5 eV. In r²SCAN+rVV10 the vacancy can heal by 0.8 eV.", "r²SCAN+rVV10": 3.24, "HSE06-D3(BJ)": 3.16, "rev-vdW-DF2": 2.58, "RPBE": 0.69, "ωB97M-V": 3.25}, {"member": "α-AlF₃(01-12) with one added AlF₃ unit", "note": "[Al with 3 Br] → [vacancy] + AlBr₃. With 3 Br, the Al atom has moved 3.1 Å from its site.", "r²SCAN+rVV10": 2.81, "HSE06-D3(BJ)": 2.7, "rev-vdW-DF2": 2.31, "ωB97M-V": 2.76}, {"member": "α-AlF₃(11-20)", "note": "[Al with 3 Br] → [vacancy] + AlBr₃. With 3 Br, a ligand is mainly bonded to a neighbouring Al atom. By a learned potential, the surface with 3 Br on its Al atom and 3 F fewer is metastable by about 0.9 eV. In r²SCAN+rVV10 the vacancy can heal by 0.9 eV.", "r²SCAN+rVV10": 3.24, "HSE06-D3(BJ)": 3.03, "rev-vdW-DF2": 2.52, "RPBE": 0.59, "ωB97M-V": 3.14}, {"member": "β-PbF₂(111)", "note": "[Pb with 2 Br] → [vacancy] + PbBr₂. With 2 Br, 4 of the surface's own F have gone to new sites, and that state's energy includes this, on which the methods can differ much. With a first anionic ligand this site rebuilds locally, which in three cases gained only 0.1 to 0.2 eV in r²SCAN+rVV10. The other methods probably differ mostly over that, and not over the exchange. The vacancy rebuilds likewise. The whole face can rebuild to a lower form. Its own record lists a doubt.", "r²SCAN+rVV10": 2.95, "HSE06-D3(BJ)": 2.95, "rev-vdW-DF2": 2.56, "RPBE": 0.98, "ωB97M-V": 2.97}, {"member": "β-ZrF₄(-111)", "note": "[Zr with 4 Br] → [vacancy] + ZrBr₄. By a learned potential, the surface with 4 Br on its Zr atom and 4 F fewer is metastable by about 0.5 eV.", "HSE06-D3(BJ)": 1.23, "rev-vdW-DF2": 0.53, "RPBE": -1.85, "ωB97M-V": 1.37}, {"member": "β-ZrF₄(100)", "note": "[Zr with 4 Br] → [vacancy] + ZrBr₄. By a learned potential, the surface with 4 Br on its Zr atom and 4 F fewer is metastable by about 0.8 eV.", "r²SCAN+rVV10": 1.95, "HSE06-D3(BJ)": 1.82, "rev-vdW-DF2": 1.1, "RPBE": -1.67, "ωB97M-V": 2.09}, {"member": "β-ZrF₄(100) with one added ZrF₄ unit", "note": "[Zr with 4 Br] → [vacancy] + ZrBr₄. It starts from a rebuilt surface, 0.06 eV below the prepared one in r²SCAN+rVV10, in which the Zr atom has 6 F as neighbours. HSE06-D3(BJ), rev-vdW-DF2 and above all RPBE put the prepared surface below the rebuilt one, which shifts their values wherever only one side is rebuilt. With 4 Br, 1 of the surface's own F has gone to a new site, and that state's energy includes this, on which the methods can differ much. By a learned potential, the surface with 4 Br on its Zr atom and 4 F fewer is metastable by about 0.3 eV.", "r²SCAN+rVV10": 1.53, "HSE06-D3(BJ)": 1.4, "rev-vdW-DF2": 0.98, "ωB97M-V": 1.63}]}, {"quantity": "the energy of the whole removal from this site, in eV", "methods_and_checks": ["A model of a step in thermal atomic layer etching. Materials and reagents are varied systematically, so this pair needn't be a known or workable etch. Each value is the energy of its equation's right side less the left, so a large positive one is a very unfavourable step. What isn't in square brackets is a gas. Each gas is the one written molecule, though some would condense or form dimers, as those of Al and Ga do strongly. Plane-wave PAW DFT, with no zero-point terms. Learned potentials proposed the structures, r²SCAN+rVV10 converged them, and any other method is a single point on those. RPBE has no dispersion term, so can put a state that dispersion binds, as it does a large adsorbed molecule, far too high. This sort missed our check against the temperatures at which chlorosilanes and TiCl₄ begin to etch fluoride powders, which tests only an order. Over 17 cases, the energy of an atom's whole removal from one flat face in r²SCAN+rVV10 put 28 of 38 like pairs (74%) in the measured order, where the mark was 75% and chance gives 50%. Those cases rest on seven slabs, and no other ligand or sort of surface was tested. With two or more ligands on the atom, one search alone can miss a far lower form. "], "members": [{"member": "CaF₂(111)", "note": "[surface] + 2 HBr → [vacancy] + CaBr₂ + 2 HF.", "r²SCAN+rVV10": 5.89, "HSE06-D3(BJ)": 5.62, "rev-vdW-DF2": 5.5, "RPBE": 4.23, "ωB97M-V": 5.91}, {"member": "CdF₂(111)", "note": "[surface] + 2 HBr → [vacancy] + CdBr₂ + 2 HF.", "r²SCAN+rVV10": 2.63, "HSE06-D3(BJ)": 1.84, "rev-vdW-DF2": 1.76, "RPBE": 0.42, "ωB97M-V": 2.49}, {"member": "GaF₃(01-12) at its fivefold site", "note": "[surface] + 3 HBr → [vacancy] + GaBr₃ + 3 HF. In r²SCAN+rVV10 the vacancy can heal by 1.1 eV.", "r²SCAN+rVV10": 3.19, "HSE06-D3(BJ)": 2.42, "rev-vdW-DF2": 2.21, "RPBE": 0.77, "ωB97M-V": 2.96}, {"member": "GaF₃(01-12) at its sixfold site", "note": "[surface] + 3 HBr → [vacancy] + GaBr₃ + 3 HF. In r²SCAN+rVV10 the vacancy can heal by 1.0 eV.", "r²SCAN+rVV10": 3.1, "HSE06-D3(BJ)": 2.29, "rev-vdW-DF2": 2.1, "RPBE": 0.55, "ωB97M-V": 2.8}, {"member": "GaF₃(01-12) with one added GaF₃ unit", "note": "[surface] + 3 HBr → [vacancy] + GaBr₃ + 3 HF.", "r²SCAN+rVV10": 1.44, "HSE06-D3(BJ)": 0.67, "rev-vdW-DF2": 0.63, "RPBE": -0.56, "ωB97M-V": 1.21}, {"member": "HfF₄(100)", "note": "[surface] + 4 HBr → [vacancy] + HfBr₄ + 4 HF.", "r²SCAN+rVV10": 4.4, "HSE06-D3(BJ)": 3.64, "rev-vdW-DF2": 3.56, "RPBE": 1.74, "ωB97M-V": 4.45}, {"member": "HfF₄(100) with one added HfF₄ unit", "note": "[surface] + 4 HBr → [vacancy] + HfBr₄ + 4 HF. It starts from a rebuilt surface, 0.09 eV below the prepared one in r²SCAN+rVV10, in which the Hf atom has 6 F as neighbours. HSE06-D3(BJ), rev-vdW-DF2 and above all RPBE put the prepared surface below the rebuilt one, which shifts their values wherever only one side is rebuilt.", "r²SCAN+rVV10": 2.97, "HSE06-D3(BJ)": 2.02, "rev-vdW-DF2": 2.14, "ωB97M-V": 3.04}, {"member": "InF₃(01-12)", "note": "[surface] + 3 HBr → [vacancy] + InBr₃ + 3 HF.", "r²SCAN+rVV10": 2.35, "rev-vdW-DF2": 1.45, "ωB97M-V": 2.12}, {"member": "LaF₃(0001)", "note": "[surface] + 3 HBr → [vacancy] + LaBr₃ + 3 HF.", "r²SCAN+rVV10": 6.27, "HSE06-D3(BJ)": 5.6, "rev-vdW-DF2": 5.55, "RPBE": 3.24, "ωB97M-V": 6.48}, {"member": "LiF(100)", "note": "[surface] + HBr → [vacancy] + LiBr + HF.", "r²SCAN+rVV10": 3.66, "HSE06-D3(BJ)": 3.67, "rev-vdW-DF2": 3.41, "RPBE": 2.83, "ωB97M-V": 3.56}, {"member": "MgF₂(110)", "note": "[surface] + 2 HBr → [vacancy] + MgBr₂ + 2 HF. In r²SCAN+rVV10 the vacancy can heal by 1.0 eV.", "r²SCAN+rVV10": 5.6, "HSE06-D3(BJ)": 5.2, "rev-vdW-DF2": 4.99, "RPBE": 3.85, "ωB97M-V": 5.35}, {"member": "NiF₂(110)", "note": "[surface] + 2 HBr → [vacancy] + NiBr₂ + 2 HF. In r²SCAN+rVV10 the vacancy can heal by 0.9 eV. HSE06-D3(BJ) and rev-vdW-DF2 are less sure here.", "r²SCAN+rVV10": 4.04, "HSE06-D3(BJ)": 3.53, "rev-vdW-DF2": 2.52, "RPBE": 1.19, "ωB97M-V": 4.12}, {"member": "ScF₃(100) at its fivefold site", "note": "[surface] + 3 HBr → [vacancy] + ScBr₃ + 3 HF. In r²SCAN+rVV10 the vacancy can heal by 0.5 eV. Its own record lists a doubt.", "r²SCAN+rVV10": 5.33, "HSE06-D3(BJ)": 5.62, "rev-vdW-DF2": 5.25, "RPBE": 5.01, "ωB97M-V": 5.44}, {"member": "ScF₃(100) at its sixfold site", "note": "[surface] + 3 HBr → [vacancy] + ScBr₃ + 3 HF. Its own record lists a doubt.", "r²SCAN+rVV10": 4.86, "HSE06-D3(BJ)": 5.17, "rev-vdW-DF2": 4.81, "RPBE": 4.64, "ωB97M-V": 4.94}, {"member": "SnF₄(001)", "note": "[surface] + 4 HBr → [vacancy] + SnBr₄ + 4 HF.", "r²SCAN+rVV10": 2.4, "HSE06-D3(BJ)": 1.42, "rev-vdW-DF2": 1.1, "RPBE": -0.59, "ωB97M-V": 2.05}, {"member": "SrF₂(111)", "note": "[surface] + 2 HBr → [vacancy] + SrBr₂ + 2 HF.", "r²SCAN+rVV10": 5.98, "HSE06-D3(BJ)": 5.69, "rev-vdW-DF2": 5.66, "RPBE": 4.41, "ωB97M-V": 5.99}, {"member": "YF₃(010)", "note": "[surface] + 3 HBr → [vacancy] + YBr₃ + 3 HF.", "r²SCAN+rVV10": 6.54, "HSE06-D3(BJ)": 5.73, "rev-vdW-DF2": 5.81, "RPBE": 3.68, "ωB97M-V": 6.65}, {"member": "ZnF₂(110)", "note": "[surface] + 2 HBr → [vacancy] + ZnBr₂ + 2 HF. In r²SCAN+rVV10 the vacancy can heal by 0.7 eV.", "r²SCAN+rVV10": 2.38, "HSE06-D3(BJ)": 1.76, "rev-vdW-DF2": 1.56, "RPBE": 0.27, "ωB97M-V": 2.15}, {"member": "ZnF₂(110) with one added ZnF₂ unit", "note": "[surface] + 2 HBr → [vacancy] + ZnBr₂ + 2 HF.", "r²SCAN+rVV10": 0.91, "rev-vdW-DF2": 0.25, "ωB97M-V": 0.7}, {"member": "amorphous AlF₃", "note": "[surface] + 3 HBr → [vacancy] + AlBr₃ + 3 HF. Its own record lists a doubt.", "r²SCAN+rVV10": 5.06, "HSE06-D3(BJ)": 4.32, "rev-vdW-DF2": 4.42, "RPBE": 3.02, "ωB97M-V": 4.85}, {"member": "amorphous AlOF", "note": "[surface] + 3 HBr → [vacancy] + AlBr₃ + 3 HF. It starts from a rebuilt surface, 0.21 eV below the prepared one in r²SCAN+rVV10, in which the Al atom has 4 F and 2 O as neighbours. An O and an F have also traded sites about 5 Å from that atom, which gives 0.05 eV of that gain. Around the vacancy, 1 of the surface's own O has changed site. That state's energy includes this, on which the methods can differ much. In r²SCAN+rVV10 the vacancy can heal by 0.8 eV. Its own record lists a doubt.", "r²SCAN+rVV10": 6.24, "HSE06-D3(BJ)": 5.62, "rev-vdW-DF2": 5.32, "RPBE": 3.39, "ωB97M-V": 6.07}, {"member": "amorphous Al₂O₃ with 7.2 F per nm²", "note": "[surface] + 3 HBr → [vacancy] + AlBr₃ + 3 HF. The whole face can rebuild to a lower form. Its own record lists a doubt.", "r²SCAN+rVV10": 3.99, "HSE06-D3(BJ)": 3.6, "rev-vdW-DF2": 3.49, "RPBE": 2.34, "ωB97M-V": 3.81}, {"member": "amorphous HfF₄", "note": "[surface] + 4 HBr → [vacancy] + HfBr₄ + 4 HF. Its own record lists a doubt.", "r²SCAN+rVV10": 3.75, "HSE06-D3(BJ)": 3.13, "rev-vdW-DF2": 3.1, "RPBE": 1.64, "ωB97M-V": 3.82}, {"member": "amorphous HfOF₂", "note": "[surface] + 4 HBr → [vacancy] + HfBr₄ + 4 HF. It starts from a rebuilt surface, 0.24 eV below the prepared one in r²SCAN+rVV10, in which the Hf atom has moved 2.1 Å and has 6 F and 1 O as neighbours. Its own record lists a doubt.", "r²SCAN+rVV10": 3.95, "HSE06-D3(BJ)": 3.05, "rev-vdW-DF2": 3.12, "ωB97M-V": 4.05}, {"member": "amorphous HfO₂ with 6.7 F per nm²", "note": "[surface] + 4 HBr → [vacancy] + HfBr₄ + 4 HF. It starts from a rebuilt surface, 0.21 eV below the prepared one in r²SCAN+rVV10, in which the Hf atom has 5 F and 1 O as neighbours. An O and an F beside that atom have traded sites. Around the vacancy, 1 of the surface's own O has changed site. That state's energy includes this, on which the methods can differ much. The whole face can rebuild to a lower form. Its own record lists a doubt.", "r²SCAN+rVV10": 5.28, "HSE06-D3(BJ)": 4.68, "rev-vdW-DF2": 4.51, "RPBE": 2.9, "ωB97M-V": 5.43}, {"member": "amorphous ZrF₄", "note": "[surface] + 4 HBr → [vacancy] + ZrBr₄ + 4 HF. Its own record lists a doubt.", "r²SCAN+rVV10": 3.67, "HSE06-D3(BJ)": 3.14, "rev-vdW-DF2": 3.24, "ωB97M-V": 3.82}, {"member": "fluorinated bixbyite In₂O₃(111), with 3.4 F per nm²", "note": "[surface] + 3 HBr → [vacancy] + InBr₃ + 3 HF.", "r²SCAN+rVV10": 4.15, "HSE06-D3(BJ)": 3.36, "rev-vdW-DF2": 3.14, "RPBE": 1.56, "ωB97M-V": 4.12}, {"member": "fluorinated monoclinic HfO₂(-111), with 18.3 F per nm²", "note": "[surface] + 4 HBr → [vacancy] + HfBr₄ + 4 HF. It starts from a rebuilt surface, 1.19 eV below the prepared one in r²SCAN+rVV10, in which the Hf atom has already come out onto the surface, 6.3 Å from its site, and has 6 F as neighbours. An O and an F have also traded sites 8 Å from that atom, which gives 0.2 eV of that gain. The whole face can rebuild to a lower form. Its own record lists a doubt.", "r²SCAN+rVV10": 3.53, "HSE06-D3(BJ)": 3.0, "rev-vdW-DF2": 3.06, "RPBE": 1.96, "ωB97M-V": 3.63}, {"member": "fluorinated monoclinic ZrO₂(-111), with 18.0 F per nm²", "note": "[surface] + 4 HBr → [vacancy] + ZrBr₄ + 4 HF. It starts from a rebuilt surface, 0.85 eV below the prepared one in r²SCAN+rVV10, in which the Zr atom has already come out onto the surface, 6.4 Å from its site, and has 6 F as neighbours. An O and an F have also traded sites 8 Å from that atom, which gives 0.2 eV of that gain. The whole face can rebuild to a lower form. Its own record lists a doubt.", "r²SCAN+rVV10": 3.35, "HSE06-D3(BJ)": 2.87, "rev-vdW-DF2": 2.94, "RPBE": 1.82, "ωB97M-V": 3.55}, {"member": "fluorinated rutile SnO₂(110), with 9.3 F per nm²", "note": "[surface] + 4 HBr → [vacancy] + SnBr₄ + 4 HF. Its own record lists a doubt.", "r²SCAN+rVV10": 3.8, "HSE06-D3(BJ)": 3.11, "rev-vdW-DF2": 2.51, "RPBE": 0.61, "ωB97M-V": 3.74}, {"member": "fluorinated wurtzite ZnO(10-10), with 11.9 F per nm²", "note": "[surface] + 2 HBr → [vacancy] + ZnBr₂ + 2 HF. Around the vacancy, 1 of the surface's own O has changed site. That state's energy includes this, on which the methods can differ much. The whole face can rebuild to a lower form.", "r²SCAN+rVV10": 1.11, "HSE06-D3(BJ)": 0.76, "ωB97M-V": 0.97}, {"member": "fluorinated α-Al₂O₃(0001), with 10.2 F per nm²", "note": "[surface] + 3 HBr → [vacancy] + AlBr₃ + 3 HF. It starts from a rebuilt surface, 0.97 eV below the prepared one in r²SCAN+rVV10, in which the Al atom has moved 5.5 Å and has 3 F and 3 O as neighbours. Its own record lists a doubt.", "r²SCAN+rVV10": 5.12, "HSE06-D3(BJ)": 4.68, "rev-vdW-DF2": 4.62, "RPBE": 3.45, "ωB97M-V": 4.96}, {"member": "fluorinated α-Al₂O₃(0001), with 15.3 F per nm²", "note": "[surface] + 3 HBr → [vacancy] + AlBr₃ + 3 HF. Its own record lists a doubt.", "r²SCAN+rVV10": 5.52, "HSE06-D3(BJ)": 4.99, "rev-vdW-DF2": 4.74, "RPBE": 3.04, "ωB97M-V": 5.32}, {"member": "fluorinated β-Ga₂O₃(010), with 11.6 F per nm²", "note": "[surface] + 3 HBr → [vacancy] + GaBr₃ + 3 HF. In r²SCAN+rVV10 the vacancy can heal by 1.2 eV. The whole face can rebuild to a lower form.", "r²SCAN+rVV10": 3.41, "HSE06-D3(BJ)": 2.54, "rev-vdW-DF2": 2.45, "RPBE": 0.7, "ωB97M-V": 3.32}, {"member": "α-AlF₃(01-12) at its fivefold site", "note": "[surface] + 3 HBr → [vacancy] + AlBr₃ + 3 HF. In r²SCAN+rVV10 the vacancy can heal by 0.7 eV.", "r²SCAN+rVV10": 6.36, "HSE06-D3(BJ)": 5.62, "rev-vdW-DF2": 5.49, "RPBE": 3.83, "ωB97M-V": 6.12}, {"member": "α-AlF₃(01-12) at its sixfold site", "note": "[surface] + 3 HBr → [vacancy] + AlBr₃ + 3 HF. In r²SCAN+rVV10 the vacancy can heal by 0.8 eV.", "r²SCAN+rVV10": 6.43, "HSE06-D3(BJ)": 5.69, "rev-vdW-DF2": 5.54, "RPBE": 3.91, "ωB97M-V": 6.18}, {"member": "α-AlF₃(01-12) with one added AlF₃ unit", "note": "[surface] + 3 HBr → [vacancy] + AlBr₃ + 3 HF.", "r²SCAN+rVV10": 4.18, "HSE06-D3(BJ)": 3.58, "rev-vdW-DF2": 3.58, "RPBE": 2.41, "ωB97M-V": 3.97}, {"member": "α-AlF₃(11-20)", "note": "[surface] + 3 HBr → [vacancy] + AlBr₃ + 3 HF. In r²SCAN+rVV10 the vacancy can heal by 0.9 eV.", "r²SCAN+rVV10": 4.95, "HSE06-D3(BJ)": 4.3, "rev-vdW-DF2": 4.25, "RPBE": 2.83, "ωB97M-V": 4.71}, {"member": "β-PbF₂(111)", "note": "[surface] + 2 HBr → [vacancy] + PbBr₂ + 2 HF. With a first anionic ligand this site rebuilds locally, which in three cases gained only 0.1 to 0.2 eV in r²SCAN+rVV10. The other methods probably differ mostly over that, and not over the exchange. The vacancy rebuilds likewise. The whole face can rebuild to a lower form. Its own record lists a doubt.", "r²SCAN+rVV10": 1.62, "HSE06-D3(BJ)": 1.76, "rev-vdW-DF2": 2.17, "RPBE": 1.8, "ωB97M-V": 1.69}, {"member": "β-ZrF₄(-111)", "note": "[surface] + 4 HBr → [vacancy] + ZrBr₄ + 4 HF.", "r²SCAN+rVV10": 3.44, "HSE06-D3(BJ)": 2.82, "rev-vdW-DF2": 2.87, "RPBE": 1.46, "ωB97M-V": 3.59}, {"member": "β-ZrF₄(100)", "note": "[surface] + 4 HBr → [vacancy] + ZrBr₄ + 4 HF.", "r²SCAN+rVV10": 4.14, "HSE06-D3(BJ)": 3.5, "rev-vdW-DF2": 3.41, "RPBE": 1.58, "ωB97M-V": 4.34}, {"member": "β-ZrF₄(100) with one added ZrF₄ unit", "note": "[surface] + 4 HBr → [vacancy] + ZrBr₄ + 4 HF. It starts from a rebuilt surface, 0.06 eV below the prepared one in r²SCAN+rVV10, in which the Zr atom has 6 F as neighbours. HSE06-D3(BJ), rev-vdW-DF2 and above all RPBE put the prepared surface below the rebuilt one, which shifts their values wherever only one side is rebuilt.", "r²SCAN+rVV10": 2.79, "HSE06-D3(BJ)": 1.94, "rev-vdW-DF2": 2.06, "RPBE": 0.06, "ωB97M-V": 2.96}]}, {"quantity": "the energy of the whole removal from the bulk crystal, in eV", "methods_and_checks": ["A model of a step in thermal atomic layer etching. Materials and reagents are varied systematically, so this pair needn't be a known or workable etch. Each value is the energy of its equation's right side less the left, so a large positive one is a very unfavourable step. What isn't in square brackets is a gas. Each gas is the one written molecule, though some would condense or form dimers, as those of Al and Ga do strongly. Plane-wave PAW DFT, with no zero-point terms. Learned potentials proposed the structures, r²SCAN+rVV10 converged them, and any other method is a single point on those. RPBE has no dispersion term, so can put a state that dispersion binds, as it does a large adsorbed molecule, far too high. This sort missed our check against the temperatures at which chlorosilanes and TiCl₄ begin to etch fluoride powders, which tests only an order. Over 17 cases, the energy of an atom's whole removal from one flat face in r²SCAN+rVV10 put 28 of 38 like pairs (74%) in the measured order, where the mark was 75% and chance gives 50%. Those cases rest on seven slabs, and no other ligand or sort of surface was tested. With two or more ligands on the atom, one search alone can miss a far lower form. "], "members": [{"member": "CaF₂(111)", "note": "[Ca's share of the crystal] + 2 HBr → CaBr₂ + 2 HF. It doesn't depend on the face.", "r²SCAN+rVV10": 3.96, "HSE06-D3(BJ)": 3.74, "rev-vdW-DF2": 3.71, "RPBE": 2.68, "ωB97M-V": 3.85}, {"member": "CdF₂(111)", "note": "[Cd's share of the crystal] + 2 HBr → CdBr₂ + 2 HF. It doesn't depend on the face.", "HSE06-D3(BJ)": 0.57, "rev-vdW-DF2": 0.51, "ωB97M-V": 0.97}, {"member": "GaF₃(01-12) at its fivefold site", "note": "[Ga's share of the crystal] + 3 HBr → GaBr₃ + 3 HF. It doesn't depend on the face.", "r²SCAN+rVV10": 1.36, "HSE06-D3(BJ)": 0.72, "rev-vdW-DF2": 0.69, "RPBE": -0.37, "ωB97M-V": 1.16}, {"member": "GaF₃(01-12) at its sixfold site", "note": "[Ga's share of the crystal] + 3 HBr → GaBr₃ + 3 HF. It doesn't depend on the face.", "r²SCAN+rVV10": 1.36, "HSE06-D3(BJ)": 0.72, "rev-vdW-DF2": 0.69, "RPBE": -0.37, "ωB97M-V": 1.16}, {"member": "GaF₃(01-12) with one added GaF₃ unit", "note": "[Ga's share of the crystal] + 3 HBr → GaBr₃ + 3 HF. It doesn't depend on the face.", "r²SCAN+rVV10": 1.36, "HSE06-D3(BJ)": 0.72, "rev-vdW-DF2": 0.69, "RPBE": -0.37, "ωB97M-V": 1.16}, {"member": "HfF₄(100)", "note": "[Hf's share of the crystal] + 4 HBr → HfBr₄ + 4 HF. It doesn't depend on the face.", "r²SCAN+rVV10": 3.48, "HSE06-D3(BJ)": 2.79, "rev-vdW-DF2": 2.85, "RPBE": 1.42, "ωB97M-V": 3.54}, {"member": "HfF₄(100) with one added HfF₄ unit", "note": "[Hf's share of the crystal] + 4 HBr → HfBr₄ + 4 HF. It doesn't depend on the face.", "r²SCAN+rVV10": 3.48, "HSE06-D3(BJ)": 2.79, "rev-vdW-DF2": 2.85, "RPBE": 1.42, "ωB97M-V": 3.54}, {"member": "InF₃(01-12)", "note": "[In's share of the crystal] + 3 HBr → InBr₃ + 3 HF. It doesn't depend on the face.", "r²SCAN+rVV10": 1.16, "HSE06-D3(BJ)": 0.52, "RPBE": -0.37, "ωB97M-V": 0.95}, {"member": "LaF₃(0001)", "note": "[La's share of the crystal] + 3 HBr → LaBr₃ + 3 HF. It doesn't depend on the face.", "r²SCAN+rVV10": 4.54, "HSE06-D3(BJ)": 4.13, "rev-vdW-DF2": 4.16, "RPBE": 2.57, "ωB97M-V": 4.71}, {"member": "LiF(100)", "note": "[Li's share of the crystal] + HBr → LiBr + HF. It doesn't depend on the face.", "r²SCAN+rVV10": 2.5, "HSE06-D3(BJ)": 2.57, "rev-vdW-DF2": 2.35, "RPBE": 1.91, "ωB97M-V": 2.43}, {"member": "MgF₂(110)", "note": "[Mg's share of the crystal] + 2 HBr → MgBr₂ + 2 HF. It doesn't depend on the face.", "r²SCAN+rVV10": 3.77, "HSE06-D3(BJ)": 3.49, "rev-vdW-DF2": 3.39, "RPBE": 2.52, "ωB97M-V": 3.58}, {"member": "NiF₂(110)", "note": "[Ni's share of the crystal] + 2 HBr → NiBr₂ + 2 HF. It doesn't depend on the face.", "r²SCAN+rVV10": 2.08, "HSE06-D3(BJ)": 1.72, "rev-vdW-DF2": 1.0, "RPBE": 0.1, "ωB97M-V": 2.12}, {"member": "ScF₃(100) at its fivefold site", "note": "[Sc's share of the crystal] + 3 HBr → ScBr₃ + 3 HF. It doesn't depend on the face. Its own record lists a doubt.", "r²SCAN+rVV10": 4.05, "HSE06-D3(BJ)": 3.79, "rev-vdW-DF2": 3.74, "RPBE": 2.92, "ωB97M-V": 4.14}, {"member": "ScF₃(100) at its sixfold site", "note": "[Sc's share of the crystal] + 3 HBr → ScBr₃ + 3 HF. It doesn't depend on the face. Its own record lists a doubt.", "r²SCAN+rVV10": 4.05, "HSE06-D3(BJ)": 3.79, "rev-vdW-DF2": 3.74, "RPBE": 2.92, "ωB97M-V": 4.14}, {"member": "SnF₄(001)", "note": "[Sn's share of the crystal] + 4 HBr → SnBr₄ + 4 HF. It doesn't depend on the face.", "r²SCAN+rVV10": -0.03, "HSE06-D3(BJ)": -0.88, "rev-vdW-DF2": -0.71, "ωB97M-V": -0.29}, {"member": "SrF₂(111)", "note": "[Sr's share of the crystal] + 2 HBr → SrBr₂ + 2 HF. It doesn't depend on the face.", "r²SCAN+rVV10": 3.82, "HSE06-D3(BJ)": 3.62, "rev-vdW-DF2": 3.64, "RPBE": 2.65, "ωB97M-V": 3.75}, {"member": "YF₃(010)", "note": "[Y's share of the crystal] + 3 HBr → YBr₃ + 3 HF. It doesn't depend on the face.", "r²SCAN+rVV10": 4.79, "HSE06-D3(BJ)": 4.26, "rev-vdW-DF2": 4.33, "RPBE": 2.79, "ωB97M-V": 4.81}, {"member": "ZnF₂(110)", "note": "[Zn's share of the crystal] + 2 HBr → ZnBr₂ + 2 HF. It doesn't depend on the face.", "r²SCAN+rVV10": 1.2, "HSE06-D3(BJ)": 0.75, "rev-vdW-DF2": 0.64, "RPBE": -0.28}, {"member": "ZnF₂(110) with one added ZnF₂ unit", "note": "[Zn's share of the crystal] + 2 HBr → ZnBr₂ + 2 HF. It doesn't depend on the face.", "r²SCAN+rVV10": 1.2, "HSE06-D3(BJ)": 0.75, "rev-vdW-DF2": 0.64, "RPBE": -0.28}, {"member": "α-AlF₃(01-12) at its fivefold site", "note": "[Al's share of the crystal] + 3 HBr → AlBr₃ + 3 HF. It doesn't depend on the face.", "r²SCAN+rVV10": 4.1, "HSE06-D3(BJ)": 3.52, "rev-vdW-DF2": 3.56, "RPBE": 2.4, "ωB97M-V": 3.91}, {"member": "α-AlF₃(01-12) at its sixfold site", "note": "[Al's share of the crystal] + 3 HBr → AlBr₃ + 3 HF. It doesn't depend on the face.", "r²SCAN+rVV10": 4.1, "HSE06-D3(BJ)": 3.52, "rev-vdW-DF2": 3.56, "RPBE": 2.4, "ωB97M-V": 3.91}, {"member": "α-AlF₃(01-12) with one added AlF₃ unit", "note": "[Al's share of the crystal] + 3 HBr → AlBr₃ + 3 HF. It doesn't depend on the face.", "r²SCAN+rVV10": 4.1, "HSE06-D3(BJ)": 3.52, "rev-vdW-DF2": 3.56, "RPBE": 2.4, "ωB97M-V": 3.91}, {"member": "α-AlF₃(11-20)", "note": "[Al's share of the crystal] + 3 HBr → AlBr₃ + 3 HF. It doesn't depend on the face.", "r²SCAN+rVV10": 4.1, "HSE06-D3(BJ)": 3.52, "rev-vdW-DF2": 3.56, "RPBE": 2.4, "ωB97M-V": 3.91}, {"member": "β-PbF₂(111)", "note": "[Pb's share of the crystal] + 2 HBr → PbBr₂ + 2 HF. It doesn't depend on the face. Its own record lists a doubt.", "r²SCAN+rVV10": 1.35, "HSE06-D3(BJ)": 1.01, "rev-vdW-DF2": 1.14, "RPBE": 0.27, "ωB97M-V": 1.31}, {"member": "β-ZrF₄(-111)", "note": "[Zr's share of the crystal] + 4 HBr → ZrBr₄ + 4 HF. It doesn't depend on the face.", "r²SCAN+rVV10": 3.28, "HSE06-D3(BJ)": 2.69, "rev-vdW-DF2": 2.74, "RPBE": 1.31, "ωB97M-V": 3.47}, {"member": "β-ZrF₄(100)", "note": "[Zr's share of the crystal] + 4 HBr → ZrBr₄ + 4 HF. It doesn't depend on the face.", "r²SCAN+rVV10": 3.28, "HSE06-D3(BJ)": 2.69, "rev-vdW-DF2": 2.74, "RPBE": 1.31, "ωB97M-V": 3.47}, {"member": "β-ZrF₄(100) with one added ZrF₄ unit", "note": "[Zr's share of the crystal] + 4 HBr → ZrBr₄ + 4 HF. It doesn't depend on the face.", "r²SCAN+rVV10": 3.28, "HSE06-D3(BJ)": 2.69, "rev-vdW-DF2": 2.74, "RPBE": 1.31, "ωB97M-V": 3.47}]}, {"quantity": "the energy to take up the last ligand from another reagent, in eV", "methods_and_checks": ["A model of a step in thermal atomic layer etching. Materials and reagents are varied systematically, so this pair needn't be a known or workable etch. Each value is the energy of its equation's right side less the left, so a large positive one is a very unfavourable step. What isn't in square brackets is a gas. Each gas is the one written molecule, though some would condense or form dimers, as those of Al and Ga do strongly. Plane-wave PAW DFT, with no zero-point terms. Learned potentials proposed the structures, r²SCAN+rVV10 converged them, and any other method is a single point on those. RPBE has no dispersion term, so can put a state that dispersion binds, as it does a large adsorbed molecule, far too high. This sort missed our check against the temperatures at which chlorosilanes and TiCl₄ begin to etch fluoride powders, which tests only an order. Over 17 cases, the energy of an atom's whole removal from one flat face in r²SCAN+rVV10 put 28 of 38 like pairs (74%) in the measured order, where the mark was 75% and chance gives 50%. Those cases rest on seven slabs, and no other ligand or sort of surface was tested. With two or more ligands on the atom, one search alone can miss a far lower form. "], "members": [{"member": "CaF₂(111)", "note": "[Ca with 1 Br] + SiBr₄ → [Ca with 2 Br] + SiFBr₃.", "HSE06-D3(BJ)": -0.73, "rev-vdW-DF2": -0.51, "ωB97M-V": -0.69}, {"member": "CdF₂(111)", "note": "[Cd with 1 Br] + SiBr₄ → [Cd with 2 Br] + SiFBr₃.", "r²SCAN+rVV10": -1.49, "HSE06-D3(BJ)": -1.55, "rev-vdW-DF2": -1.39, "RPBE": -1.11, "ωB97M-V": -1.48}, {"member": "GaF₃(01-12) at its fivefold site", "note": "[Ga with 2 Br] + SiBr₄ → [Ga with 3 Br] + SiFBr₃. With 3 Br, the Ga atom has moved 3.5 Å from its site, and is already partly removed. By a learned potential, the surface with 3 Br on its Ga atom and 3 F fewer is metastable by about 1.6 eV.", "HSE06-D3(BJ)": -0.01, "rev-vdW-DF2": -0.06, "RPBE": -0.72}, {"member": "GaF₃(01-12) at its sixfold site", "note": "[Ga with 2 Br] + SiBr₄ → [Ga with 3 Br] + SiFBr₃. By a learned potential, the surface with 3 Br on its Ga atom and 3 F fewer is metastable by about 1.0 eV.", "rev-vdW-DF2": 0.05, "RPBE": 0.17, "ωB97M-V": 0.17}, {"member": "GaF₃(01-12) with one added GaF₃ unit", "note": "[Ga with 2 Br] + SiBr₄ → [Ga with 3 Br] + SiFBr₃.", "r²SCAN+rVV10": -0.7, "HSE06-D3(BJ)": -0.74, "rev-vdW-DF2": -0.72, "RPBE": -0.55, "ωB97M-V": -0.71}, {"member": "GaN(0001), with three F for every four top Ga atoms", "note": "[Ga with 2 Br] + SiBr₄ → [Ga with 3 Br] + SiFBr₃. With 2 Br, a ligand is mainly bonded to a neighbouring Ga atom. With 3 Br, 1 of the surface's own F has gone to a new site, and that state's energy includes this, on which the methods can differ much. With 3 Br, a ligand is mainly bonded to a neighbouring Ga atom. Its own record lists a doubt.", "r²SCAN+rVV10": -1.04, "HSE06-D3(BJ)": -1.17, "rev-vdW-DF2": -0.97, "RPBE": -0.73, "ωB97M-V": -1.07}, {"member": "HfF₄(100)", "note": "[Hf with 3 Br] + SiBr₄ → [Hf with 4 Br] + SiFBr₃. With 3 Br, a ligand is mainly bonded to a neighbouring Hf atom. By a learned potential, the surface with 4 Br on its Hf atom and 4 F fewer is metastable by about 0.7 eV.", "r²SCAN+rVV10": 0.51, "RPBE": 0.8, "ωB97M-V": 0.51}, {"member": "HfF₄(100) with one added HfF₄ unit", "note": "[Hf with 3 Br] + SiBr₄ → [Hf with 4 Br] + SiFBr₃. It starts from a rebuilt surface, 0.09 eV below the prepared one in r²SCAN+rVV10, in which the Hf atom has 6 F as neighbours. HSE06-D3(BJ), rev-vdW-DF2 and above all RPBE put the prepared surface below the rebuilt one, which shifts their values wherever only one side is rebuilt. With 4 Br, 1 of the surface's own F has gone to a new site, and that state's energy includes this, on which the methods can differ much. With 4 Br, a ligand is mainly bonded to a neighbouring Hf atom.", "r²SCAN+rVV10": -0.13, "HSE06-D3(BJ)": -0.16, "rev-vdW-DF2": -0.11, "RPBE": 0.01}, {"member": "InF₃(01-12)", "note": "[In with 2 Br] + SiBr₄ → [In with 3 Br] + SiFBr₃. With 3 Br, 1 Br lies under the surface, and no way there was calculated. So that state's energy isn't that of binding on top. By a learned potential, the surface with 3 Br on its In atom and 3 F fewer is metastable by about 0.5 eV.", "r²SCAN+rVV10": -0.52, "HSE06-D3(BJ)": -0.57, "rev-vdW-DF2": -0.51, "RPBE": -0.28, "ωB97M-V": -0.56}, {"member": "LaF₃(0001)", "note": "[La with 2 Br] + SiBr₄ → [La with 3 Br] + SiFBr₃.", "r²SCAN+rVV10": -0.72, "rev-vdW-DF2": -0.57, "RPBE": -0.3, "ωB97M-V": -0.76}, {"member": "LiF(100)", "note": "[surface] + SiBr₄ → [Li with 1 Br] + SiFBr₃.", "rev-vdW-DF2": -0.07, "RPBE": 0.03, "ωB97M-V": -0.26}, {"member": "MgF₂(110)", "note": "No reliable value was found."}, {"member": "ScF₃(100) at its fivefold site", "note": "[Sc with 2 Br] + SiBr₄ → [Sc with 3 Br] + SiFBr₃. By a learned potential, the surface with 3 Br on its Sc atom and 3 F fewer is metastable by about 0.6 eV. Its own record lists a doubt.", "r²SCAN+rVV10": 0.03, "HSE06-D3(BJ)": 0.17, "rev-vdW-DF2": 0.24, "RPBE": 0.66, "ωB97M-V": 0.03}, {"member": "ScF₃(100) at its sixfold site", "note": "[Sc with 2 Br] + SiBr₄ → [Sc with 3 Br] + SiFBr₃. By a learned potential, the surface with 3 Br on its Sc atom and 3 F fewer is metastable by about 0.7 eV. Its own record lists a doubt.", "r²SCAN+rVV10": 0.1, "HSE06-D3(BJ)": 0.27, "ωB97M-V": 0.13}, {"member": "SnF₄(001)", "note": "[Sn with 3 Br] + SiBr₄ → [Sn with 4 Br] + SiFBr₃. By a learned potential, the surface with 3 Br on its Sn atom and 3 F fewer is metastable by about 0.7 eV.", "HSE06-D3(BJ)": -0.58, "RPBE": -0.91}, {"member": "SrF₂(111)", "note": "[Sr with 1 Br] + SiBr₄ → [Sr with 2 Br] + SiFBr₃.", "r²SCAN+rVV10": -0.71, "HSE06-D3(BJ)": -0.77, "RPBE": -0.39, "ωB97M-V": -0.73}, {"member": "YF₃(010)", "note": "[Y with 2 Br] + SiBr₄ → [Y with 3 Br] + SiFBr₃. With 2 Br, a ligand is mainly bonded to a neighbouring Y atom. With 3 Br, a ligand is mainly bonded to a neighbouring Y atom.", "r²SCAN+rVV10": -0.43, "HSE06-D3(BJ)": -0.46, "rev-vdW-DF2": -0.29, "RPBE": -0.04}, {"member": "ZnF₂(110)", "note": "[Zn with 1 Br] + SiBr₄ → [Zn with 2 Br] + SiFBr₃.", "r²SCAN+rVV10": -0.91, "HSE06-D3(BJ)": -0.89, "RPBE": -0.42, "ωB97M-V": -0.86}, {"member": "ZnF₂(110) with one added ZnF₂ unit", "note": "[Zn with 1 Br] + SiBr₄ → [Zn with 2 Br] + SiFBr₃.", "r²SCAN+rVV10": -0.97, "HSE06-D3(BJ)": -1.01, "rev-vdW-DF2": -0.93, "RPBE": -0.76, "ωB97M-V": -0.99}, {"member": "amorphous AlF₃", "note": "[Al with 2 Br] + SiBr₄ → [Al with 3 Br] + SiFBr₃. By a learned potential, the surface with 3 Br on its Al atom and 3 F fewer is metastable by about 0.8 eV. Its own record lists a doubt.", "r²SCAN+rVV10": 0.63, "rev-vdW-DF2": 0.64, "RPBE": 0.81, "ωB97M-V": 0.57}, {"member": "amorphous AlOF", "note": "No reliable value was found."}, {"member": "amorphous Al₂O₃ with 7.2 F per nm²", "note": "[Al with 2 Br] + SiBr₄ → [Al with 3 Br] + SiFBr₃. With 3 Br, the Al atom has moved 2.4 Å from its site. By DFT, the surface with 3 Br on its Al atom and 3 F fewer is metastable by about 0.6 eV. The whole face can rebuild to a lower form. Its own record lists a doubt.", "RPBE": 0.46, "ωB97M-V": 0.23}, {"member": "amorphous HfF₄", "note": "[Hf with 3 Br] + SiBr₄ → [Hf with 4 Br] + SiFBr₃. By a learned potential, the surface with 4 Br on its Hf atom and 4 F fewer is metastable by about 0.7 eV. Its own record lists a doubt.", "r²SCAN+rVV10": 0.36, "HSE06-D3(BJ)": 0.31, "RPBE": 0.5}, {"member": "amorphous HfOF₂", "note": "[Hf with 3 Br] + SiBr₄ → [Hf with 4 Br] + SiFBr₃. It starts from a rebuilt surface, 0.24 eV below the prepared one in r²SCAN+rVV10, in which the Hf atom has moved 2.1 Å and has 6 F and 1 O as neighbours. With 3 Br, 1 of the surface's own F has gone to a new site, and that state's energy includes this, on which the methods can differ much. By a learned potential, the surface with 4 Br on its Hf atom and 4 F fewer is metastable by about 0.4 eV. Its own record lists a doubt.", "rev-vdW-DF2": 0.21, "RPBE": 0.66, "ωB97M-V": 0.03}, {"member": "amorphous HfO₂ with 6.7 F per nm²", "note": "[Hf with 3 Br] + SiBr₄ → [Hf with 4 Br] + SiFBr₃. It starts from a rebuilt surface, 0.21 eV below the prepared one in r²SCAN+rVV10, in which the Hf atom has 5 F and 1 O as neighbours. An O and an F beside that atom have traded sites. With 4 Br, 1 of the surface's own O has changed site. That state's energy includes this, on which the methods can differ much. By a learned potential, the surface with 4 Br on its Hf atom and 4 F fewer is metastable by about 0.5 eV. The whole face can rebuild to a lower form. Its own record lists a doubt.", "r²SCAN+rVV10": -0.04, "HSE06-D3(BJ)": -0.09, "rev-vdW-DF2": 0.08, "RPBE": 0.64, "ωB97M-V": -0.2}, {"member": "amorphous ZrF₄", "note": "[Zr with 3 Br] + SiBr₄ → [Zr with 4 Br] + SiFBr₃. With 3 Br, the Zr atom has moved 2.6 Å from its site. With 4 Br, the Zr atom has moved 3.1 Å from its site, and is already partly removed. By a learned potential, the surface with 4 Br on its Zr atom and 4 F fewer is metastable by about 0.8 eV. Its own record lists a doubt.", "r²SCAN+rVV10": 0.13, "HSE06-D3(BJ)": 0.13, "rev-vdW-DF2": 0.19, "RPBE": 0.39, "ωB97M-V": 0.17}, {"member": "fluorinated bixbyite In₂O₃(111), with 3.4 F per nm²", "note": "[In with 2 Br] + SiBr₄ → [In with 3 Br] + SiFBr₃. By a learned potential, the surface with 3 Br on its In atom and 3 F fewer is metastable by about 0.8 eV.", "HSE06-D3(BJ)": -1.08, "rev-vdW-DF2": -0.86, "RPBE": -0.6, "ωB97M-V": -0.98}, {"member": "fluorinated monoclinic HfO₂(-111), with 18.3 F per nm²", "note": "[Hf with 3 Br] + SiBr₄ → [Hf with 4 Br] + SiFBr₃. It starts from a rebuilt surface, 1.19 eV below the prepared one in r²SCAN+rVV10, in which the Hf atom has already come out onto the surface, 6.3 Å from its site, and has 6 F as neighbours. An O and an F have also traded sites 8 Å from that atom, which gives 0.2 eV of that gain. By a learned potential, the surface with 4 Br on its Hf atom and 4 F fewer is metastable by about 0.3 eV. The whole face can rebuild to a lower form. Its own record lists a doubt.", "r²SCAN+rVV10": 0.01, "HSE06-D3(BJ)": -0.07, "rev-vdW-DF2": 0.04, "ωB97M-V": -0.03}, {"member": "fluorinated monoclinic ZrO₂(-111), with 18.0 F per nm²", "note": "[Zr with 3 Br] + SiBr₄ → [Zr with 4 Br] + SiFBr₃. It starts from a rebuilt surface, 0.85 eV below the prepared one in r²SCAN+rVV10, in which the Zr atom has already come out onto the surface, 6.4 Å from its site, and has 6 F as neighbours. An O and an F have also traded sites 8 Å from that atom, which gives 0.2 eV of that gain. The whole face can rebuild to a lower form. Its own record lists a doubt.", "r²SCAN+rVV10": -0.05, "HSE06-D3(BJ)": -0.11, "rev-vdW-DF2": 0.01, "RPBE": 0.2, "ωB97M-V": -0.05}, {"member": "fluorinated rutile SnO₂(110), with 9.3 F per nm²", "note": "One of its states wasn't found as a sound minimum, though it may have one."}, {"member": "fluorinated wurtzite ZnO(10-10), with 11.9 F per nm²", "note": "[Zn with 1 Br] + SiBr₄ → [Zn with 2 Br] + SiFBr₃. With 2 Br, 1 of the surface's own O has changed site. That state's energy includes this, on which the methods can differ much. With 2 Br, the Zn atom has moved 4.2 Å from its site, and is already partly removed. The whole face can rebuild to a lower form.", "r²SCAN+rVV10": -1.17, "ωB97M-V": -1.16}, {"member": "fluorinated α-Al₂O₃(0001), with 10.2 F per nm²", "note": "[Al with 2 Br] + SiBr₄ → [Al with 3 Br] + SiFBr₃. It starts from a rebuilt surface, 0.97 eV below the prepared one in r²SCAN+rVV10, in which the Al atom has moved 5.5 Å and has 3 F and 3 O as neighbours. With 3 Br, 1 of the surface's own F has gone to a new site, and that state's energy includes this, on which the methods can differ much. With 3 Br, a ligand is mainly bonded to a neighbouring Al atom. By a learned potential, the surface with 3 Br on its Al atom and 3 F fewer is metastable by about 0.3 eV. Its own record lists a doubt.", "r²SCAN+rVV10": 0.16, "HSE06-D3(BJ)": 0.04, "rev-vdW-DF2": 0.16, "RPBE": 0.23, "ωB97M-V": 0.09}, {"member": "fluorinated α-Al₂O₃(0001), with 15.3 F per nm²", "note": "[Al with 2 Br] + SiBr₄ → [Al with 3 Br] + SiFBr₃. With 2 Br, 1 of the surface's own O has changed site. That state's energy includes this, on which the methods can differ much. With 2 Br, the Al atom has moved 2.7 Å from its site, and is already partly removed. With 3 Br, 1 of the surface's own O has changed site. That state's energy includes this, on which the methods can differ much. With 3 Br, the Al atom has moved 3.6 Å from its site, and is already partly removed. By a learned potential, the surface with 2 Br on its Al atom and 2 F fewer is metastable by about 0.3 eV. Its own record lists a doubt.", "rev-vdW-DF2": 0.6, "RPBE": 0.4, "ωB97M-V": 0.63}, {"member": "fluorinated β-Ga₂O₃(010), with 11.6 F per nm²", "note": "[Ga with 2 Br] + SiBr₄ → [Ga with 3 Br] + SiFBr₃. With 3 Br, the Ga atom has moved 5.2 Å from its site, and is already partly removed. By a learned potential, the surface with 3 Br on its Ga atom and 3 F fewer is metastable by about 0.8 eV. The whole face can rebuild to a lower form.", "r²SCAN+rVV10": -0.16, "HSE06-D3(BJ)": -0.4, "rev-vdW-DF2": -0.4, "RPBE": -0.89, "ωB97M-V": -0.2}, {"member": "α-AlF₃(01-12) at its fivefold site", "note": "[Al with 2 Br] + SiBr₄ → [Al with 3 Br] + SiFBr₃. With 3 Br, the Al atom has moved 2.8 Å from its site, and is already partly removed. By a learned potential, the surface with 3 Br on its Al atom and 3 F fewer is metastable by about 1.9 eV.", "r²SCAN+rVV10": 1.37, "HSE06-D3(BJ)": 1.09, "rev-vdW-DF2": 1.06, "RPBE": 0.25, "ωB97M-V": 1.29}, {"member": "α-AlF₃(01-12) at its sixfold site", "note": "[Al with 2 Br] + SiBr₄ → [Al with 3 Br] + SiFBr₃. With 3 Br, 1 Br lies under the surface, and no way there was calculated. So that state's energy isn't that of binding on top. By a learned potential, the surface with 3 Br on its Al atom and 3 F fewer is metastable by about 1.5 eV.", "r²SCAN+rVV10": 1.35, "rev-vdW-DF2": 1.2, "RPBE": 1.06, "ωB97M-V": 1.21}, {"member": "α-AlF₃(01-12) with one added AlF₃ unit", "note": "[Al with 2 Br] + SiBr₄ → [Al with 3 Br] + SiFBr₃. With 2 Br, the Al atom has moved 3.3 Å from its site. With 3 Br, the Al atom has moved 3.1 Å from its site. By a learned potential, the surface with 2 Br on its Al atom and 2 F fewer is metastable by about 0.3 eV.", "r²SCAN+rVV10": -0.02, "HSE06-D3(BJ)": -0.1, "rev-vdW-DF2": 0.01, "RPBE": 0.1, "ωB97M-V": -0.06}, {"member": "α-AlF₃(11-20)", "note": "[Al with 2 Br] + SiBr₄ → [Al with 3 Br] + SiFBr₃. With 2 Br, a ligand is mainly bonded to a neighbouring Al atom. With 3 Br, a ligand is mainly bonded to a neighbouring Al atom. By a learned potential, the surface with 3 Br on its Al atom and 3 F fewer is metastable by about 0.9 eV.", "r²SCAN+rVV10": 0.1, "HSE06-D3(BJ)": 0.03, "RPBE": 0.31, "ωB97M-V": 0.04}, {"member": "β-PbF₂(111)", "note": "No reliable value was found."}, {"member": "β-ZrF₄(-111)", "note": "[Zr with 3 Br] + SiBr₄ → [Zr with 4 Br] + SiFBr₃. By a learned potential, the surface with 4 Br on its Zr atom and 4 F fewer is metastable by about 0.5 eV.", "r²SCAN+rVV10": 0.31, "rev-vdW-DF2": 0.46, "RPBE": 0.96, "ωB97M-V": 0.29}, {"member": "β-ZrF₄(100)", "note": "[Zr with 3 Br] + SiBr₄ → [Zr with 4 Br] + SiFBr₃. By a learned potential, the surface with 4 Br on its Zr atom and 4 F fewer is metastable by about 0.8 eV.", "r²SCAN+rVV10": 0.41, "HSE06-D3(BJ)": 0.43, "RPBE": 0.74}, {"member": "β-ZrF₄(100) with one added ZrF₄ unit", "note": "[Zr with 3 Br] + SiBr₄ → [Zr with 4 Br] + SiFBr₃. It starts from a rebuilt surface, 0.06 eV below the prepared one in r²SCAN+rVV10, in which the Zr atom has 6 F as neighbours. HSE06-D3(BJ), rev-vdW-DF2 and above all RPBE put the prepared surface below the rebuilt one, which shifts their values wherever only one side is rebuilt. With 4 Br, 1 of the surface's own F has gone to a new site, and that state's energy includes this, on which the methods can differ much. By a learned potential, the surface with 4 Br on its Zr atom and 4 F fewer is metastable by about 0.3 eV.", "rev-vdW-DF2": -0.11, "RPBE": 0.03}]}, {"quantity": "the energy of the whole removal from this site by that reagent, in eV", "methods_and_checks": ["A model of a step in thermal atomic layer etching. Materials and reagents are varied systematically, so this pair needn't be a known or workable etch. Each value is the energy of its equation's right side less the left, so a large positive one is a very unfavourable step. What isn't in square brackets is a gas. Each gas is the one written molecule, though some would condense or form dimers, as those of Al and Ga do strongly. Plane-wave PAW DFT, with no zero-point terms. Learned potentials proposed the structures, r²SCAN+rVV10 converged them, and any other method is a single point on those. RPBE has no dispersion term, so can put a state that dispersion binds, as it does a large adsorbed molecule, far too high. This sort missed our check against the temperatures at which chlorosilanes and TiCl₄ begin to etch fluoride powders, which tests only an order. Over 17 cases, the energy of an atom's whole removal from one flat face in r²SCAN+rVV10 put 28 of 38 like pairs (74%) in the measured order, where the mark was 75% and chance gives 50%. Those cases rest on seven slabs, and no other ligand or sort of surface was tested. With two or more ligands on the atom, one search alone can miss a far lower form. "], "members": [{"member": "CaF₂(111)", "note": "[surface] + 2 SiBr₄ → [vacancy] + CaBr₂ + 2 SiFBr₃.", "r²SCAN+rVV10": 4.79, "HSE06-D3(BJ)": 4.82, "rev-vdW-DF2": 4.54, "RPBE": 3.32, "ωB97M-V": 4.84}, {"member": "CdF₂(111)", "note": "[surface] + 2 SiBr₄ → [vacancy] + CdBr₂ + 2 SiFBr₃.", "r²SCAN+rVV10": 1.53, "HSE06-D3(BJ)": 1.03, "rev-vdW-DF2": 0.8, "RPBE": -0.5, "ωB97M-V": 1.42}, {"member": "GaF₃(01-12) at its fivefold site", "note": "[surface] + 3 SiBr₄ → [vacancy] + GaBr₃ + 3 SiFBr₃. In r²SCAN+rVV10 the vacancy can heal by 1.1 eV.", "r²SCAN+rVV10": 1.55, "HSE06-D3(BJ)": 1.2, "rev-vdW-DF2": 0.76, "RPBE": -0.6, "ωB97M-V": 1.35}, {"member": "GaF₃(01-12) at its sixfold site", "note": "[surface] + 3 SiBr₄ → [vacancy] + GaBr₃ + 3 SiFBr₃. In r²SCAN+rVV10 the vacancy can heal by 1.0 eV.", "r²SCAN+rVV10": 1.46, "HSE06-D3(BJ)": 1.08, "rev-vdW-DF2": 0.65, "RPBE": -0.82, "ωB97M-V": 1.19}, {"member": "GaF₃(01-12) with one added GaF₃ unit", "note": "[surface] + 3 SiBr₄ → [vacancy] + GaBr₃ + 3 SiFBr₃.", "r²SCAN+rVV10": -0.21, "rev-vdW-DF2": -0.81, "RPBE": -1.94, "ωB97M-V": -0.39}, {"member": "HfF₄(100)", "note": "[surface] + 4 SiBr₄ → [vacancy] + HfBr₄ + 4 SiFBr₃.", "r²SCAN+rVV10": 2.21, "HSE06-D3(BJ)": 2.02, "rev-vdW-DF2": 1.64, "RPBE": -0.09, "ωB97M-V": 2.31}, {"member": "HfF₄(100) with one added HfF₄ unit", "note": "[surface] + 4 SiBr₄ → [vacancy] + HfBr₄ + 4 SiFBr₃. It starts from a rebuilt surface, 0.09 eV below the prepared one in r²SCAN+rVV10, in which the Hf atom has 6 F as neighbours. HSE06-D3(BJ), rev-vdW-DF2 and above all RPBE put the prepared surface below the rebuilt one, which shifts their values wherever only one side is rebuilt.", "r²SCAN+rVV10": 0.77, "HSE06-D3(BJ)": 0.4, "ωB97M-V": 0.9}, {"member": "InF₃(01-12)", "note": "[surface] + 3 SiBr₄ → [vacancy] + InBr₃ + 3 SiFBr₃.", "r²SCAN+rVV10": 0.71, "HSE06-D3(BJ)": 0.39, "rev-vdW-DF2": 0.01, "RPBE": -1.19, "ωB97M-V": 0.51}, {"member": "LaF₃(0001)", "note": "[surface] + 3 SiBr₄ → [vacancy] + LaBr₃ + 3 SiFBr₃.", "r²SCAN+rVV10": 4.62, "HSE06-D3(BJ)": 4.39, "rev-vdW-DF2": 4.11, "RPBE": 1.87, "ωB97M-V": 4.87}, {"member": "LiF(100)", "note": "[surface] + SiBr₄ → [vacancy] + LiBr + SiFBr₃.", "r²SCAN+rVV10": 3.11, "HSE06-D3(BJ)": 3.26, "rev-vdW-DF2": 2.93, "RPBE": 2.37, "ωB97M-V": 3.03}, {"member": "MgF₂(110)", "note": "[surface] + 2 SiBr₄ → [vacancy] + MgBr₂ + 2 SiFBr₃. In r²SCAN+rVV10 the vacancy can heal by 1.0 eV.", "r²SCAN+rVV10": 4.51, "HSE06-D3(BJ)": 4.4, "rev-vdW-DF2": 4.03, "RPBE": 2.94, "ωB97M-V": 4.28}, {"member": "ScF₃(100) at its fivefold site", "note": "[surface] + 3 SiBr₄ → [vacancy] + ScBr₃ + 3 SiFBr₃. In r²SCAN+rVV10 the vacancy can heal by 0.5 eV. Its own record lists a doubt.", "r²SCAN+rVV10": 3.68, "HSE06-D3(BJ)": 4.41, "rev-vdW-DF2": 3.81, "RPBE": 3.64, "ωB97M-V": 3.83}, {"member": "ScF₃(100) at its sixfold site", "note": "[surface] + 3 SiBr₄ → [vacancy] + ScBr₃ + 3 SiFBr₃. Its own record lists a doubt.", "r²SCAN+rVV10": 3.21, "HSE06-D3(BJ)": 3.95, "rev-vdW-DF2": 3.37, "RPBE": 3.27, "ωB97M-V": 3.34}, {"member": "SnF₄(001)", "note": "[surface] + 4 SiBr₄ → [vacancy] + SnBr₄ + 4 SiFBr₃.", "r²SCAN+rVV10": 0.21, "HSE06-D3(BJ)": -0.2, "rev-vdW-DF2": -0.82, "RPBE": -2.42, "ωB97M-V": -0.09}, {"member": "SrF₂(111)", "note": "[surface] + 2 SiBr₄ → [vacancy] + SrBr₂ + 2 SiFBr₃.", "r²SCAN+rVV10": 4.88, "HSE06-D3(BJ)": 4.88, "rev-vdW-DF2": 4.69, "RPBE": 3.5, "ωB97M-V": 4.92}, {"member": "YF₃(010)", "note": "[surface] + 3 SiBr₄ → [vacancy] + YBr₃ + 3 SiFBr₃.", "r²SCAN+rVV10": 4.89, "HSE06-D3(BJ)": 4.52, "rev-vdW-DF2": 4.37, "RPBE": 2.31, "ωB97M-V": 5.04}, {"member": "ZnF₂(110)", "note": "[surface] + 2 SiBr₄ → [vacancy] + ZnBr₂ + 2 SiFBr₃. In r²SCAN+rVV10 the vacancy can heal by 0.7 eV.", "r²SCAN+rVV10": 1.28, "HSE06-D3(BJ)": 0.95, "rev-vdW-DF2": 0.6, "RPBE": -0.64, "ωB97M-V": 1.08}, {"member": "ZnF₂(110) with one added ZnF₂ unit", "note": "[surface] + 2 SiBr₄ → [vacancy] + ZnBr₂ + 2 SiFBr₃.", "r²SCAN+rVV10": -0.19, "HSE06-D3(BJ)": -0.48, "rev-vdW-DF2": -0.71, "RPBE": -1.75, "ωB97M-V": -0.37}, {"member": "amorphous AlF₃", "note": "[surface] + 3 SiBr₄ → [vacancy] + AlBr₃ + 3 SiFBr₃. Its own record lists a doubt.", "r²SCAN+rVV10": 3.41, "HSE06-D3(BJ)": 3.11, "rev-vdW-DF2": 2.98, "RPBE": 1.65, "ωB97M-V": 3.25}, {"member": "amorphous AlOF", "note": "[surface] + 3 SiBr₄ → [vacancy] + AlBr₃ + 3 SiFBr₃. It starts from a rebuilt surface, 0.21 eV below the prepared one in r²SCAN+rVV10, in which the Al atom has 4 F and 2 O as neighbours. An O and an F have also traded sites about 5 Å from that atom, which gives 0.05 eV of that gain. Around the vacancy, 1 of the surface's own O has changed site. That state's energy includes this, on which the methods can differ much. In r²SCAN+rVV10 the vacancy can heal by 0.8 eV. Its own record lists a doubt.", "r²SCAN+rVV10": 4.59, "HSE06-D3(BJ)": 4.41, "rev-vdW-DF2": 3.88, "RPBE": 2.01, "ωB97M-V": 4.46}, {"member": "amorphous Al₂O₃ with 7.2 F per nm²", "note": "[surface] + 3 SiBr₄ → [vacancy] + AlBr₃ + 3 SiFBr₃. The whole face can rebuild to a lower form. Its own record lists a doubt.", "r²SCAN+rVV10": 2.34, "HSE06-D3(BJ)": 2.39, "rev-vdW-DF2": 2.05, "RPBE": 0.97, "ωB97M-V": 2.21}, {"member": "amorphous HfF₄", "note": "[surface] + 4 SiBr₄ → [vacancy] + HfBr₄ + 4 SiFBr₃. Its own record lists a doubt.", "r²SCAN+rVV10": 1.56, "HSE06-D3(BJ)": 1.52, "rev-vdW-DF2": 1.18}, {"member": "amorphous HfOF₂", "note": "[surface] + 4 SiBr₄ → [vacancy] + HfBr₄ + 4 SiFBr₃. It starts from a rebuilt surface, 0.24 eV below the prepared one in r²SCAN+rVV10, in which the Hf atom has moved 2.1 Å and has 6 F and 1 O as neighbours. Its own record lists a doubt.", "r²SCAN+rVV10": 1.75, "HSE06-D3(BJ)": 1.44, "rev-vdW-DF2": 1.2, "ωB97M-V": 1.91}, {"member": "amorphous HfO₂ with 6.7 F per nm²", "note": "[surface] + 4 SiBr₄ → [vacancy] + HfBr₄ + 4 SiFBr₃. It starts from a rebuilt surface, 0.21 eV below the prepared one in r²SCAN+rVV10, in which the Hf atom has 5 F and 1 O as neighbours. An O and an F beside that atom have traded sites. Around the vacancy, 1 of the surface's own O has changed site. That state's energy includes this, on which the methods can differ much. The whole face can rebuild to a lower form. Its own record lists a doubt.", "r²SCAN+rVV10": 3.09, "HSE06-D3(BJ)": 3.06, "rev-vdW-DF2": 2.58, "RPBE": 1.07, "ωB97M-V": 3.29}, {"member": "amorphous ZrF₄", "note": "[surface] + 4 SiBr₄ → [vacancy] + ZrBr₄ + 4 SiFBr₃. Its own record lists a doubt.", "r²SCAN+rVV10": 1.47, "HSE06-D3(BJ)": 1.52, "rev-vdW-DF2": 1.32}, {"member": "fluorinated bixbyite In₂O₃(111), with 3.4 F per nm²", "note": "[surface] + 3 SiBr₄ → [vacancy] + InBr₃ + 3 SiFBr₃.", "r²SCAN+rVV10": 2.5, "HSE06-D3(BJ)": 2.15, "rev-vdW-DF2": 1.7, "RPBE": 0.19, "ωB97M-V": 2.52}, {"member": "fluorinated monoclinic HfO₂(-111), with 18.3 F per nm²", "note": "[surface] + 4 SiBr₄ → [vacancy] + HfBr₄ + 4 SiFBr₃. It starts from a rebuilt surface, 1.19 eV below the prepared one in r²SCAN+rVV10, in which the Hf atom has already come out onto the surface, 6.3 Å from its site, and has 6 F as neighbours. An O and an F have also traded sites 8 Å from that atom, which gives 0.2 eV of that gain. The whole face can rebuild to a lower form. Its own record lists a doubt.", "r²SCAN+rVV10": 1.34, "HSE06-D3(BJ)": 1.38, "rev-vdW-DF2": 1.14, "RPBE": 0.13, "ωB97M-V": 1.49}, {"member": "fluorinated monoclinic ZrO₂(-111), with 18.0 F per nm²", "note": "[surface] + 4 SiBr₄ → [vacancy] + ZrBr₄ + 4 SiFBr₃. It starts from a rebuilt surface, 0.85 eV below the prepared one in r²SCAN+rVV10, in which the Zr atom has already come out onto the surface, 6.4 Å from its site, and has 6 F as neighbours. An O and an F have also traded sites 8 Å from that atom, which gives 0.2 eV of that gain. The whole face can rebuild to a lower form. Its own record lists a doubt.", "r²SCAN+rVV10": 1.16, "HSE06-D3(BJ)": 1.25, "RPBE": -0.01, "ωB97M-V": 1.41}, {"member": "fluorinated rutile SnO₂(110), with 9.3 F per nm²", "note": "[surface] + 4 SiBr₄ → [vacancy] + SnBr₄ + 4 SiFBr₃. Its own record lists a doubt.", "HSE06-D3(BJ)": 1.5, "rev-vdW-DF2": 0.59, "RPBE": -1.22}, {"member": "fluorinated wurtzite ZnO(10-10), with 11.9 F per nm²", "note": "[surface] + 2 SiBr₄ → [vacancy] + ZnBr₂ + 2 SiFBr₃. Around the vacancy, 1 of the surface's own O has changed site. That state's energy includes this, on which the methods can differ much. The whole face can rebuild to a lower form.", "r²SCAN+rVV10": 0.01, "HSE06-D3(BJ)": -0.04, "rev-vdW-DF2": -0.28, "RPBE": -1.06, "ωB97M-V": -0.1}, {"member": "fluorinated α-Al₂O₃(0001), with 10.2 F per nm²", "note": "[surface] + 3 SiBr₄ → [vacancy] + AlBr₃ + 3 SiFBr₃. It starts from a rebuilt surface, 0.97 eV below the prepared one in r²SCAN+rVV10, in which the Al atom has moved 5.5 Å and has 3 F and 3 O as neighbours. Its own record lists a doubt.", "r²SCAN+rVV10": 3.48, "HSE06-D3(BJ)": 3.46, "rev-vdW-DF2": 3.18, "RPBE": 2.08, "ωB97M-V": 3.35}, {"member": "fluorinated α-Al₂O₃(0001), with 15.3 F per nm²", "note": "[surface] + 3 SiBr₄ → [vacancy] + AlBr₃ + 3 SiFBr₃. Its own record lists a doubt.", "r²SCAN+rVV10": 3.88, "HSE06-D3(BJ)": 3.78, "rev-vdW-DF2": 3.3, "RPBE": 1.67, "ωB97M-V": 3.72}, {"member": "fluorinated β-Ga₂O₃(010), with 11.6 F per nm²", "note": "[surface] + 3 SiBr₄ → [vacancy] + GaBr₃ + 3 SiFBr₃. In r²SCAN+rVV10 the vacancy can heal by 1.2 eV. The whole face can rebuild to a lower form.", "r²SCAN+rVV10": 1.76, "HSE06-D3(BJ)": 1.32, "rev-vdW-DF2": 1.01, "RPBE": -0.67, "ωB97M-V": 1.71}, {"member": "α-AlF₃(01-12) at its fivefold site", "note": "[surface] + 3 SiBr₄ → [vacancy] + AlBr₃ + 3 SiFBr₃. In r²SCAN+rVV10 the vacancy can heal by 0.7 eV.", "r²SCAN+rVV10": 4.72, "HSE06-D3(BJ)": 4.41, "rev-vdW-DF2": 4.05, "RPBE": 2.46, "ωB97M-V": 4.51}, {"member": "α-AlF₃(01-12) at its sixfold site", "note": "[surface] + 3 SiBr₄ → [vacancy] + AlBr₃ + 3 SiFBr₃. In r²SCAN+rVV10 the vacancy can heal by 0.8 eV.", "r²SCAN+rVV10": 4.78, "HSE06-D3(BJ)": 4.48, "rev-vdW-DF2": 4.1, "RPBE": 2.54, "ωB97M-V": 4.57}, {"member": "α-AlF₃(01-12) with one added AlF₃ unit", "note": "[surface] + 3 SiBr₄ → [vacancy] + AlBr₃ + 3 SiFBr₃.", "r²SCAN+rVV10": 2.53, "HSE06-D3(BJ)": 2.37, "rev-vdW-DF2": 2.14, "RPBE": 1.04, "ωB97M-V": 2.37}, {"member": "α-AlF₃(11-20)", "note": "[surface] + 3 SiBr₄ → [vacancy] + AlBr₃ + 3 SiFBr₃. In r²SCAN+rVV10 the vacancy can heal by 0.9 eV.", "r²SCAN+rVV10": 3.3, "HSE06-D3(BJ)": 3.08, "rev-vdW-DF2": 2.81, "RPBE": 1.46, "ωB97M-V": 3.11}, {"member": "β-PbF₂(111)", "note": "[surface] + 2 SiBr₄ → [vacancy] + PbBr₂ + 2 SiFBr₃. With a first anionic ligand this site rebuilds locally, which in three cases gained only 0.1 to 0.2 eV in r²SCAN+rVV10. The other methods probably differ mostly over that, and not over the exchange. The vacancy rebuilds likewise. The whole face can rebuild to a lower form. Its own record lists a doubt.", "r²SCAN+rVV10": 0.52, "HSE06-D3(BJ)": 0.95, "rev-vdW-DF2": 1.21, "RPBE": 0.89, "ωB97M-V": 0.62}, {"member": "β-ZrF₄(-111)", "note": "[surface] + 4 SiBr₄ → [vacancy] + ZrBr₄ + 4 SiFBr₃.", "r²SCAN+rVV10": 1.24, "HSE06-D3(BJ)": 1.21, "rev-vdW-DF2": 0.95, "RPBE": -0.37, "ωB97M-V": 1.45}, {"member": "β-ZrF₄(100)", "note": "[surface] + 4 SiBr₄ → [vacancy] + ZrBr₄ + 4 SiFBr₃.", "r²SCAN+rVV10": 1.95, "HSE06-D3(BJ)": 1.89, "rev-vdW-DF2": 1.49, "RPBE": -0.25, "ωB97M-V": 2.2}, {"member": "β-ZrF₄(100) with one added ZrF₄ unit", "note": "[surface] + 4 SiBr₄ → [vacancy] + ZrBr₄ + 4 SiFBr₃. It starts from a rebuilt surface, 0.06 eV below the prepared one in r²SCAN+rVV10, in which the Zr atom has 6 F as neighbours. HSE06-D3(BJ), rev-vdW-DF2 and above all RPBE put the prepared surface below the rebuilt one, which shifts their values wherever only one side is rebuilt.", "r²SCAN+rVV10": 0.6, "ωB97M-V": 0.82}]}]}